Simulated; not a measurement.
{"series": "XPS shifts: single H atoms in oxygen vacancies in amorphous InGaZnO₄ (cooled at 270 K/ps)", "what_changes": "the site", "about": "These values are gathered from the members' own records, and the series may have further members that aren't given here. A pair of members is compared in the methods that have both. The methods disagree on it if two put it in opposite orders, each by more than any stated margin, and it's otherwise too close to tell if one is within that margin. Signs are counted likewise. A percentage is null where the mean size is within the margin. Agreement between methods doesn't show that they're right.", "quantities": [{"quantity": "the change from the perfect film in the mean initial-state shift of the O within 4 Å of the defect at charge −1 (with two electrons trapped on metals), in eV", "methods_and_checks": ["Plane-wave PAW DFT in VASP 6.6.1, with the potentials In_d, Ga_d_GW, Zn, O and H, at 450 eV, in a periodic amorphous cell of about 72 metal atoms, made self-consistent at the one k-point (¼, ¼, ¼). Each run begins with a rough one in PBEsol, which in a charged cell gives a BRMIX warning, as it starts from neutral atoms. Every run is a single point at a structure that r²SCAN relaxed in our DFT code, in a cell that a learned potential had quenched. A defect's structure is a minimum from a search about one site. It needn't be the lowest there, nor its charge the stable one. The cell has one defect for about 100 O, and a uniform background cancels any charge. Its O are matched to the perfect film's by the least movement, which also names any vacant site, and a distance from the defect is from the nearest of that site and its H. r²SCAN and LAK are meta-GGAs, and HSE06 is a screened hybrid. A shift is a core electron's binding energy, as XPS sees it, less its element's mean in the perfect cell. An initial-state shift has no hole, and is that of the depth of r²SCAN's 1s level, for the metals too. A shift with the hole comes from the cost in total energy of taking an electron from one atom's O 1s, In 3d, Ga 2p or Zn 2p shell and out of the cell, while the valence electrons relax, without spin, and the atoms and the other core electrons are held. That cost less the 1s level's depth is set against its mean over eight O, or two atoms of that metal, drawn at random from the perfect cell, and the difference is added to the initial-state shift. A defect's cell is aligned with the perfect one on the levels of the half of the atoms that lie furthest from the defect. The atoms described are any hydroxyl's O, the nearest metal to any H on metal and, where electrons are trapped, the nearby metal or pair of metals whose spheres gain most s electrons in r²SCAN. Beside an H, those must also match the metals that hold the electrons in our DFT code. If that leaves no O or no metal, the most changed one is added, which is that within 4 Å whose 1s level the defect moves most, up or down. In, Ga and Zn count as bonded to O within 2.65, 2.35 and 2.5 Å, and to H within 2.45, 2.2 and 2.25, and H to O within 1.3. An initial-state shift can have the wrong sign beside a defect: in our first 450 or so defects, r²SCAN's hole added 0.4 to 1.0 eV at a hydroxyl, and took 0.3 to 1.0 eV from a metal with trapped electrons, 0.2 ± 0.1 from a hydride's metal and 0.1 ± 0.2 from an O beside a vacancy. Beside a charged defect that was alone, with no free carriers, the shifts would be roughly 0.2 eV higher for each positive charge and lower for each negative one, which can be 100% of them, and that isn't added. The few drawn atoms leave the zero of the shifts with a hole unsure by about 0.04 eV, or 8% of a shift of 0.5 eV. In five defects' cells, a cutoff of 600 eV or four k-points moved r²SCAN's shifts by at most 0.01 eV, or 2% of their mean size. Between gases, such shifts were within about 5% of those of PySCF with all electrons, though each metal had only two or three gases. No larger cell was tried, and no second code has repeated a film. Against hydroxyls' measured O 1s shifts in eight crystalline hydroxides and oxyhydroxides, r²SCAN's were 14% (0.16 eV) off on average, mostly too small, which passes our bar of 25%. LAK's and HSE06's were 12% off. In amorphous InGaZnO₄, ZnGa₂O₄ and ZnAl₂O₄, seven separations of O 1s from a metal's line, less the same in that metal's own oxide, were 92% (0.23 eV) off in r²SCAN, which misses that bar, though the sources themselves scatter by 0.1 to 0.3 eV. The shifts of metal–metal bonds in GaSe and InSe had the right sign and were 33% too small, but are too few for a test. No shift at a vacancy or a hydride was checked."], "members": [{"member": "cell 1, site 118", "note": "Its form leaves a lasting rearrangement of the film. Its form is of a sort that in HSE06 is almost never as stable as charge +1, except in Ga-rich films with no In.", "r²SCAN": -0.05}, {"member": "cell 1, site 146", "note": "Its form is shallow in r²SCAN, and may ionise in a larger cell. Its form lies over another that a wider search found at its site. Its form is of a sort that in HSE06 is almost never as stable as charge +1, except in Ga-rich films with no In.", "r²SCAN": -0.02}, {"member": "cell 1, site 88", "note": "Its form is shallow in r²SCAN, and may ionise in a larger cell. Its form is of a sort that in HSE06 is almost never as stable as charge +1, except in Ga-rich films with no In."}, {"member": "cell 2, site 133", "note": "Its form is shallow in r²SCAN, and may ionise in a larger cell. Its form lies over another that a wider search found at its site. Its form is of a sort that in HSE06 is almost never as stable as charge +1, except in Ga-rich films with no In.", "r²SCAN": -0.09}, {"note": "Its form is of a sort that in HSE06 is almost never as stable as charge +1, except in Ga-rich films with no In.", "r²SCAN": -0.09}, {"member": "cell 2, site 146", "note": "Its form is shallow in r²SCAN, and may ionise in a larger cell. Its form is of a sort that in HSE06 is almost never as stable as charge +1, except in Ga-rich films with no In.", "r²SCAN": 0.03}, {"member": "cell 2, site 153", "note": "Its form lies over another that a wider search found at its site. Its form is of a sort that in HSE06 is almost never as stable as charge +1, except in Ga-rich films with no In."}, {"member": "cell 3, site 101", "note": "Its form is shallow in r²SCAN, and may ionise in a larger cell. Its form is of a sort that in HSE06 is almost never as stable as charge +1, except in Ga-rich films with no In."}, {"member": "cell 3, site 121", "note": "Its form leaves a lasting rearrangement of the film. Its form is of a sort that in HSE06 is almost never as stable as charge +1, except in Ga-rich films with no In.", "r²SCAN": -0.11}, {"member": "cell 3, site 167", "note": "Its form is shallow in r²SCAN, and may ionise in a larger cell. Its form lies over another that a wider search found at its site. Its form is of a sort that in HSE06 is almost never as stable as charge +1, except in Ga-rich films with no In.", "r²SCAN": -0.02}, {"member": "cell 3, site 167, from a later search", "note": "Its form is shallow in r²SCAN, and may ionise in a larger cell. Its form lies over another that a wider search found at its site. Its form is of a sort that in HSE06 is almost never as stable as charge +1, except in Ga-rich films with no In."}, {"member": "cell 4, site 121", "note": "Its form is shallow in r²SCAN, and may ionise in a larger cell. Its form leaves a lasting rearrangement of the film. Its form is of a sort that in HSE06 is almost never as stable as charge +1, except in Ga-rich films with no In.", "r²SCAN": 0.05}, {"member": "cell 4, site 79", "note": "Its form is shallow in r²SCAN, and may ionise in a larger cell. Its form leaves a lasting rearrangement of the film. Its form is of a sort that in HSE06 is almost never as stable as charge +1, except in Ga-rich films with no In."}, {"member": "cell 4, site 84", "note": "Its form is shallow in r²SCAN, and may ionise in a larger cell. Its form lies over another that a wider search found at its site. Its form is of a sort that in HSE06 is almost never as stable as charge +1, except in Ga-rich films with no In.", "r²SCAN": -0.08}, {"member": "cell 4, site 84, from a later search", "note": "Its form lies over another that a wider search found at its site. Its form is of a sort that in HSE06 is almost never as stable as charge +1, except in Ga-rich films with no In.", "r²SCAN": -0.01}, {"member": "cell 5, site 112", "note": "Its form is shallow in r²SCAN, and may ionise in a larger cell. Its form leaves a lasting rearrangement of the film. Its form is of a sort that in HSE06 is almost never as stable as charge +1, except in Ga-rich films with no In."}, {"member": "cell 5, site 122", "note": "Its form leaves a lasting rearrangement of the film. Its form is of a sort that in HSE06 is almost never as stable as charge +1, except in Ga-rich films with no In.", "r²SCAN": -0.03}, {"member": "cell 5, site 145", "note": "Its form leaves a lasting rearrangement of the film. Its form is of a sort that in HSE06 is almost never as stable as charge +1, except in Ga-rich films with no In.", "r²SCAN": 0.01}, {"member": "cell 6, site 100", "note": "Its form is shallow in r²SCAN, and may ionise in a larger cell. Its form leaves a lasting rearrangement of the film. Its form lies over another that a wider search found at its site. Its form is of a sort that in HSE06 is almost never as stable as charge +1, except in Ga-rich films with no In.", "r²SCAN": -0.09}, {"member": "cell 6, site 118", "note": "Its form is shallow in r²SCAN, and may ionise in a larger cell. Its form is of a sort that in HSE06 is almost never as stable as charge +1, except in Ga-rich films with no In."}, {"member": "cell 6, site 80", "note": "Its form leaves a lasting rearrangement of the film. Its form is of a sort that in HSE06 is almost never as stable as charge +1, except in Ga-rich films with no In.", "r²SCAN": 0.18}, {"member": "cell 7, site 145", "note": "Its form is shallow in r²SCAN, and may ionise in a larger cell. Its form is of a sort that in HSE06 is almost never as stable as charge +1, except in Ga-rich films with no In.", "r²SCAN": -0.08}, {"member": "cell 7, site 73", "note": "Its form is shallow in r²SCAN, and may ionise in a larger cell. Its form leaves a lasting rearrangement of the film. Its form lies over another that a wider search found at its site. Its form is of a sort that in HSE06 is almost never as stable as charge +1, except in Ga-rich films with no In. Its form relaxes to another structure in HSE06."}, {"member": "cell 8, site 107", "note": "Its form is shallow in r²SCAN, and may ionise in a larger cell. Its form leaves a lasting rearrangement of the film. Its form is of a sort that in HSE06 is almost never as stable as charge +1, except in Ga-rich films with no In.", "r²SCAN": -0.07}, {"member": "cell 8, site 125", "note": "Its form leaves a lasting rearrangement of the film. Its form is of a sort that in HSE06 is almost never as stable as charge +1, except in Ga-rich films with no In.", "r²SCAN": 0.07}, {"member": "cell 8, site 156", "note": "Its form leaves a lasting rearrangement of the film. Its form lies over another that a wider search found at its site. Its form is of a sort that in HSE06 is almost never as stable as charge +1, except in Ga-rich films with no In.", "r²SCAN": 0.21}]}, {"quantity": "the change from the perfect film in the number of the cell's O with an initial-state shift of over +0.8 eV at charge −1 (with two electrons trapped on metals)", "methods_and_checks": ["Plane-wave PAW DFT in VASP 6.6.1, with the potentials In_d, Ga_d_GW, Zn, O and H, at 450 eV, in a periodic amorphous cell of about 72 metal atoms, made self-consistent at the one k-point (¼, ¼, ¼). Each run begins with a rough one in PBEsol, which in a charged cell gives a BRMIX warning, as it starts from neutral atoms. Every run is a single point at a structure that r²SCAN relaxed in our DFT code, in a cell that a learned potential had quenched. A defect's structure is a minimum from a search about one site. It needn't be the lowest there, nor its charge the stable one. The cell has one defect for about 100 O, and a uniform background cancels any charge. Its O are matched to the perfect film's by the least movement, which also names any vacant site, and a distance from the defect is from the nearest of that site and its H. r²SCAN and LAK are meta-GGAs, and HSE06 is a screened hybrid. A shift is a core electron's binding energy, as XPS sees it, less its element's mean in the perfect cell. An initial-state shift has no hole, and is that of the depth of r²SCAN's 1s level, for the metals too. A shift with the hole comes from the cost in total energy of taking an electron from one atom's O 1s, In 3d, Ga 2p or Zn 2p shell and out of the cell, while the valence electrons relax, without spin, and the atoms and the other core electrons are held. That cost less the 1s level's depth is set against its mean over eight O, or two atoms of that metal, drawn at random from the perfect cell, and the difference is added to the initial-state shift. A defect's cell is aligned with the perfect one on the levels of the half of the atoms that lie furthest from the defect. The atoms described are any hydroxyl's O, the nearest metal to any H on metal and, where electrons are trapped, the nearby metal or pair of metals whose spheres gain most s electrons in r²SCAN. Beside an H, those must also match the metals that hold the electrons in our DFT code. If that leaves no O or no metal, the most changed one is added, which is that within 4 Å whose 1s level the defect moves most, up or down. In, Ga and Zn count as bonded to O within 2.65, 2.35 and 2.5 Å, and to H within 2.45, 2.2 and 2.25, and H to O within 1.3. An initial-state shift can have the wrong sign beside a defect: in our first 450 or so defects, r²SCAN's hole added 0.4 to 1.0 eV at a hydroxyl, and took 0.3 to 1.0 eV from a metal with trapped electrons, 0.2 ± 0.1 from a hydride's metal and 0.1 ± 0.2 from an O beside a vacancy. Beside a charged defect that was alone, with no free carriers, the shifts would be roughly 0.2 eV higher for each positive charge and lower for each negative one, which can be 100% of them, and that isn't added. The few drawn atoms leave the zero of the shifts with a hole unsure by about 0.04 eV, or 8% of a shift of 0.5 eV. In five defects' cells, a cutoff of 600 eV or four k-points moved r²SCAN's shifts by at most 0.01 eV, or 2% of their mean size. Between gases, such shifts were within about 5% of those of PySCF with all electrons, though each metal had only two or three gases. No larger cell was tried, and no second code has repeated a film. Against hydroxyls' measured O 1s shifts in eight crystalline hydroxides and oxyhydroxides, r²SCAN's were 14% (0.16 eV) off on average, mostly too small, which passes our bar of 25%. LAK's and HSE06's were 12% off. In amorphous InGaZnO₄, ZnGa₂O₄ and ZnAl₂O₄, seven separations of O 1s from a metal's line, less the same in that metal's own oxide, were 92% (0.23 eV) off in r²SCAN, which misses that bar, though the sources themselves scatter by 0.1 to 0.3 eV. The shifts of metal–metal bonds in GaSe and InSe had the right sign and were 33% too small, but are too few for a test. No shift at a vacancy or a hydride was checked."], "members": [{"member": "cell 1, site 118", "note": "Its form leaves a lasting rearrangement of the film. Its form is of a sort that in HSE06 is almost never as stable as charge +1, except in Ga-rich films with no In.", "r²SCAN": 1.0}, {"member": "cell 1, site 146", "note": "Its form is shallow in r²SCAN, and may ionise in a larger cell. Its form lies over another that a wider search found at its site. Its form is of a sort that in HSE06 is almost never as stable as charge +1, except in Ga-rich films with no In.", "r²SCAN": -1.0}, {"member": "cell 1, site 88", "note": "Its form is shallow in r²SCAN, and may ionise in a larger cell. Its form is of a sort that in HSE06 is almost never as stable as charge +1, except in Ga-rich films with no In.", "r²SCAN": -1.0}, {"member": "cell 2, site 133", "note": "Its form is shallow in r²SCAN, and may ionise in a larger cell. Its form lies over another that a wider search found at its site. Its form is of a sort that in HSE06 is almost never as stable as charge +1, except in Ga-rich films with no In.", "r²SCAN": 0.0}, {"note": "Its form is of a sort that in HSE06 is almost never as stable as charge +1, except in Ga-rich films with no In.", "r²SCAN": 0.0}, {"member": "cell 2, site 146", "note": "Its form is shallow in r²SCAN, and may ionise in a larger cell. Its form is of a sort that in HSE06 is almost never as stable as charge +1, except in Ga-rich films with no In.", "r²SCAN": -2.0}, {"member": "cell 2, site 153", "note": "Its form lies over another that a wider search found at its site. Its form is of a sort that in HSE06 is almost never as stable as charge +1, except in Ga-rich films with no In.", "r²SCAN": -1.0}, {"member": "cell 3, site 101", "note": "Its form is shallow in r²SCAN, and may ionise in a larger cell. Its form is of a sort that in HSE06 is almost never as stable as charge +1, except in Ga-rich films with no In.", "r²SCAN": -4.0}, {"member": "cell 3, site 121", "note": "Its form leaves a lasting rearrangement of the film. Its form is of a sort that in HSE06 is almost never as stable as charge +1, except in Ga-rich films with no In.", "r²SCAN": -4.0}, {"member": "cell 3, site 167", "note": "Its form is shallow in r²SCAN, and may ionise in a larger cell. Its form lies over another that a wider search found at its site. Its form is of a sort that in HSE06 is almost never as stable as charge +1, except in Ga-rich films with no In.", "r²SCAN": -3.0}, {"member": "cell 3, site 167, from a later search", "note": "Its form is shallow in r²SCAN, and may ionise in a larger cell. Its form lies over another that a wider search found at its site. Its form is of a sort that in HSE06 is almost never as stable as charge +1, except in Ga-rich films with no In.", "r²SCAN": -3.0}, {"member": "cell 4, site 121", "note": "Its form is shallow in r²SCAN, and may ionise in a larger cell. Its form leaves a lasting rearrangement of the film. Its form is of a sort that in HSE06 is almost never as stable as charge +1, except in Ga-rich films with no In.", "r²SCAN": 1.0}, {"member": "cell 4, site 79", "note": "Its form is shallow in r²SCAN, and may ionise in a larger cell. Its form leaves a lasting rearrangement of the film. Its form is of a sort that in HSE06 is almost never as stable as charge +1, except in Ga-rich films with no In.", "r²SCAN": 1.0}, {"member": "cell 4, site 84", "note": "Its form is shallow in r²SCAN, and may ionise in a larger cell. Its form lies over another that a wider search found at its site. Its form is of a sort that in HSE06 is almost never as stable as charge +1, except in Ga-rich films with no In.", "r²SCAN": 0.0}, {"member": "cell 4, site 84, from a later search", "note": "Its form lies over another that a wider search found at its site. Its form is of a sort that in HSE06 is almost never as stable as charge +1, except in Ga-rich films with no In.", "r²SCAN": -2.0}, {"member": "cell 5, site 112", "note": "Its form is shallow in r²SCAN, and may ionise in a larger cell. Its form leaves a lasting rearrangement of the film. Its form is of a sort that in HSE06 is almost never as stable as charge +1, except in Ga-rich films with no In.", "r²SCAN": 0.0}, {"member": "cell 5, site 122", "note": "Its form leaves a lasting rearrangement of the film. Its form is of a sort that in HSE06 is almost never as stable as charge +1, except in Ga-rich films with no In.", "r²SCAN": 0.0}, {"member": "cell 5, site 145", "note": "Its form leaves a lasting rearrangement of the film. Its form is of a sort that in HSE06 is almost never as stable as charge +1, except in Ga-rich films with no In.", "r²SCAN": 0.0}, {"member": "cell 6, site 100", "note": "Its form is shallow in r²SCAN, and may ionise in a larger cell. Its form leaves a lasting rearrangement of the film. Its form lies over another that a wider search found at its site. Its form is of a sort that in HSE06 is almost never as stable as charge +1, except in Ga-rich films with no In.", "r²SCAN": 0.0}, {"member": "cell 6, site 118", "note": "Its form is shallow in r²SCAN, and may ionise in a larger cell. Its form is of a sort that in HSE06 is almost never as stable as charge +1, except in Ga-rich films with no In.", "r²SCAN": -1.0}, {"member": "cell 6, site 80", "note": "Its form leaves a lasting rearrangement of the film. Its form is of a sort that in HSE06 is almost never as stable as charge +1, except in Ga-rich films with no In.", "r²SCAN": 0.0}, {"member": "cell 7, site 145", "note": "Its form is shallow in r²SCAN, and may ionise in a larger cell. Its form is of a sort that in HSE06 is almost never as stable as charge +1, except in Ga-rich films with no In.", "r²SCAN": 0.0}, {"member": "cell 7, site 73", "note": "Its form is shallow in r²SCAN, and may ionise in a larger cell. Its form leaves a lasting rearrangement of the film. Its form lies over another that a wider search found at its site. Its form is of a sort that in HSE06 is almost never as stable as charge +1, except in Ga-rich films with no In. Its form relaxes to another structure in HSE06.", "r²SCAN": 0.0}, {"member": "cell 8, site 107", "note": "Its form is shallow in r²SCAN, and may ionise in a larger cell. Its form leaves a lasting rearrangement of the film. Its form is of a sort that in HSE06 is almost never as stable as charge +1, except in Ga-rich films with no In.", "r²SCAN": 0.0}, {"member": "cell 8, site 125", "note": "Its form leaves a lasting rearrangement of the film. Its form is of a sort that in HSE06 is almost never as stable as charge +1, except in Ga-rich films with no In.", "r²SCAN": -2.0}, {"member": "cell 8, site 156", "note": "Its form leaves a lasting rearrangement of the film. Its form lies over another that a wider search found at its site. Its form is of a sort that in HSE06 is almost never as stable as charge +1, except in Ga-rich films with no In.", "r²SCAN": -3.0}]}, {"quantity": "the change from the perfect film in the mean initial-state shift of the O within 4 Å of the defect at charge +1, in eV", "methods_and_checks": ["Plane-wave PAW DFT in VASP 6.6.1, with the potentials In_d, Ga_d_GW, Zn, O and H, at 450 eV, in a periodic amorphous cell of about 72 metal atoms, made self-consistent at the one k-point (¼, ¼, ¼). Each run begins with a rough one in PBEsol, which in a charged cell gives a BRMIX warning, as it starts from neutral atoms. Every run is a single point at a structure that r²SCAN relaxed in our DFT code, in a cell that a learned potential had quenched. A defect's structure is a minimum from a search about one site. It needn't be the lowest there, nor its charge the stable one. The cell has one defect for about 100 O, and a uniform background cancels any charge. Its O are matched to the perfect film's by the least movement, which also names any vacant site, and a distance from the defect is from the nearest of that site and its H. r²SCAN and LAK are meta-GGAs, and HSE06 is a screened hybrid. A shift is a core electron's binding energy, as XPS sees it, less its element's mean in the perfect cell. An initial-state shift has no hole, and is that of the depth of r²SCAN's 1s level, for the metals too. A shift with the hole comes from the cost in total energy of taking an electron from one atom's O 1s, In 3d, Ga 2p or Zn 2p shell and out of the cell, while the valence electrons relax, without spin, and the atoms and the other core electrons are held. That cost less the 1s level's depth is set against its mean over eight O, or two atoms of that metal, drawn at random from the perfect cell, and the difference is added to the initial-state shift. A defect's cell is aligned with the perfect one on the levels of the half of the atoms that lie furthest from the defect. The atoms described are any hydroxyl's O, the nearest metal to any H on metal and, where electrons are trapped, the nearby metal or pair of metals whose spheres gain most s electrons in r²SCAN. Beside an H, those must also match the metals that hold the electrons in our DFT code. If that leaves no O or no metal, the most changed one is added, which is that within 4 Å whose 1s level the defect moves most, up or down. In, Ga and Zn count as bonded to O within 2.65, 2.35 and 2.5 Å, and to H within 2.45, 2.2 and 2.25, and H to O within 1.3. An initial-state shift can have the wrong sign beside a defect: in our first 450 or so defects, r²SCAN's hole added 0.4 to 1.0 eV at a hydroxyl, and took 0.3 to 1.0 eV from a metal with trapped electrons, 0.2 ± 0.1 from a hydride's metal and 0.1 ± 0.2 from an O beside a vacancy. Beside a charged defect that was alone, with no free carriers, the shifts would be roughly 0.2 eV higher for each positive charge and lower for each negative one, which can be 100% of them, and that isn't added. The few drawn atoms leave the zero of the shifts with a hole unsure by about 0.04 eV, or 8% of a shift of 0.5 eV. In five defects' cells, a cutoff of 600 eV or four k-points moved r²SCAN's shifts by at most 0.01 eV, or 2% of their mean size. Between gases, such shifts were within about 5% of those of PySCF with all electrons, though each metal had only two or three gases. No larger cell was tried, and no second code has repeated a film. Against hydroxyls' measured O 1s shifts in eight crystalline hydroxides and oxyhydroxides, r²SCAN's were 14% (0.16 eV) off on average, mostly too small, which passes our bar of 25%. LAK's and HSE06's were 12% off. In amorphous InGaZnO₄, ZnGa₂O₄ and ZnAl₂O₄, seven separations of O 1s from a metal's line, less the same in that metal's own oxide, were 92% (0.23 eV) off in r²SCAN, which misses that bar, though the sources themselves scatter by 0.1 to 0.3 eV. The shifts of metal–metal bonds in GaSe and InSe had the right sign and were 33% too small, but are too few for a test. No shift at a vacancy or a hydride was checked."], "members": [{"member": "cell 1, site 118"}, {"member": "cell 1, site 146", "note": "Its form leaves a lasting rearrangement of the film.", "r²SCAN": 0.05}, {"member": "cell 1, site 88"}, {"member": "cell 2, site 133", "note": "Its form leaves a lasting rearrangement of the film.", "r²SCAN": 0.1}, {"member": "cell 2, site 146"}, {"member": "cell 2, site 153"}, {"member": "cell 3, site 101", "r²SCAN": 0.01}, {"member": "cell 3, site 121", "r²SCAN": 0.18}, {"member": "cell 3, site 167", "r²SCAN": 0.09}, {"member": "cell 4, site 121", "r²SCAN": 0.19}, {"member": "cell 4, site 79", "note": "Its form leaves a lasting rearrangement of the film.", "r²SCAN": -0.06}, {"member": "cell 4, site 84"}, {"member": "cell 5, site 112", "r²SCAN": -0.02}, {"member": "cell 5, site 122", "note": "Its form leaves a lasting rearrangement of the film.", "r²SCAN": 0.34}, {"member": "cell 5, site 145"}, {"member": "cell 6, site 100", "r²SCAN": 0.1}, {"member": "cell 6, site 118", "note": "Its form leaves a lasting rearrangement of the film."}, {"member": "cell 6, site 80", "r²SCAN": 0.2}, {"member": "cell 7, site 137", "note": "Its form leaves a lasting rearrangement of the film.", "r²SCAN": -0.02}, {"member": "cell 7, site 145", "note": "Its form leaves a lasting rearrangement of the film.", "r²SCAN": -0.05}, {"member": "cell 7, site 73", "r²SCAN": 0.26}, {"member": "cell 8, site 107"}, {"member": "cell 8, site 125", "r²SCAN": 0.2}, {"member": "cell 8, site 156", "r²SCAN": 0.12}]}, {"quantity": "the change from the perfect film in the number of the cell's O with an initial-state shift of over +0.8 eV at charge +1", "methods_and_checks": ["Plane-wave PAW DFT in VASP 6.6.1, with the potentials In_d, Ga_d_GW, Zn, O and H, at 450 eV, in a periodic amorphous cell of about 72 metal atoms, made self-consistent at the one k-point (¼, ¼, ¼). Each run begins with a rough one in PBEsol, which in a charged cell gives a BRMIX warning, as it starts from neutral atoms. Every run is a single point at a structure that r²SCAN relaxed in our DFT code, in a cell that a learned potential had quenched. A defect's structure is a minimum from a search about one site. It needn't be the lowest there, nor its charge the stable one. The cell has one defect for about 100 O, and a uniform background cancels any charge. Its O are matched to the perfect film's by the least movement, which also names any vacant site, and a distance from the defect is from the nearest of that site and its H. r²SCAN and LAK are meta-GGAs, and HSE06 is a screened hybrid. A shift is a core electron's binding energy, as XPS sees it, less its element's mean in the perfect cell. An initial-state shift has no hole, and is that of the depth of r²SCAN's 1s level, for the metals too. A shift with the hole comes from the cost in total energy of taking an electron from one atom's O 1s, In 3d, Ga 2p or Zn 2p shell and out of the cell, while the valence electrons relax, without spin, and the atoms and the other core electrons are held. That cost less the 1s level's depth is set against its mean over eight O, or two atoms of that metal, drawn at random from the perfect cell, and the difference is added to the initial-state shift. A defect's cell is aligned with the perfect one on the levels of the half of the atoms that lie furthest from the defect. The atoms described are any hydroxyl's O, the nearest metal to any H on metal and, where electrons are trapped, the nearby metal or pair of metals whose spheres gain most s electrons in r²SCAN. Beside an H, those must also match the metals that hold the electrons in our DFT code. If that leaves no O or no metal, the most changed one is added, which is that within 4 Å whose 1s level the defect moves most, up or down. In, Ga and Zn count as bonded to O within 2.65, 2.35 and 2.5 Å, and to H within 2.45, 2.2 and 2.25, and H to O within 1.3. An initial-state shift can have the wrong sign beside a defect: in our first 450 or so defects, r²SCAN's hole added 0.4 to 1.0 eV at a hydroxyl, and took 0.3 to 1.0 eV from a metal with trapped electrons, 0.2 ± 0.1 from a hydride's metal and 0.1 ± 0.2 from an O beside a vacancy. Beside a charged defect that was alone, with no free carriers, the shifts would be roughly 0.2 eV higher for each positive charge and lower for each negative one, which can be 100% of them, and that isn't added. The few drawn atoms leave the zero of the shifts with a hole unsure by about 0.04 eV, or 8% of a shift of 0.5 eV. In five defects' cells, a cutoff of 600 eV or four k-points moved r²SCAN's shifts by at most 0.01 eV, or 2% of their mean size. Between gases, such shifts were within about 5% of those of PySCF with all electrons, though each metal had only two or three gases. No larger cell was tried, and no second code has repeated a film. Against hydroxyls' measured O 1s shifts in eight crystalline hydroxides and oxyhydroxides, r²SCAN's were 14% (0.16 eV) off on average, mostly too small, which passes our bar of 25%. LAK's and HSE06's were 12% off. In amorphous InGaZnO₄, ZnGa₂O₄ and ZnAl₂O₄, seven separations of O 1s from a metal's line, less the same in that metal's own oxide, were 92% (0.23 eV) off in r²SCAN, which misses that bar, though the sources themselves scatter by 0.1 to 0.3 eV. The shifts of metal–metal bonds in GaSe and InSe had the right sign and were 33% too small, but are too few for a test. No shift at a vacancy or a hydride was checked."], "members": [{"member": "cell 1, site 118", "r²SCAN": 0.0}, {"member": "cell 1, site 146", "note": "Its form leaves a lasting rearrangement of the film.", "r²SCAN": 1.0}, {"member": "cell 1, site 88", "r²SCAN": 1.0}, {"member": "cell 2, site 133", "note": "Its form leaves a lasting rearrangement of the film.", "r²SCAN": -1.0}, {"member": "cell 2, site 146", "r²SCAN": 0.0}, {"member": "cell 2, site 153", "r²SCAN": 0.0}, {"member": "cell 3, site 101", "r²SCAN": -3.0}, {"member": "cell 3, site 121", "r²SCAN": 1.0}, {"member": "cell 3, site 167", "r²SCAN": -2.0}, {"member": "cell 4, site 121", "r²SCAN": 0.0}, {"member": "cell 4, site 79", "note": "Its form leaves a lasting rearrangement of the film.", "r²SCAN": 1.0}, {"member": "cell 4, site 84", "r²SCAN": 1.0}, {"member": "cell 5, site 112", "r²SCAN": 2.0}, {"member": "cell 5, site 122", "note": "Its form leaves a lasting rearrangement of the film.", "r²SCAN": 0.0}, {"member": "cell 5, site 145", "r²SCAN": 2.0}, {"member": "cell 6, site 100", "r²SCAN": -1.0}, {"member": "cell 6, site 118", "note": "Its form leaves a lasting rearrangement of the film.", "r²SCAN": -1.0}, {"member": "cell 6, site 80", "r²SCAN": 0.0}, {"member": "cell 7, site 137", "note": "Its form leaves a lasting rearrangement of the film.", "r²SCAN": 0.0}, {"member": "cell 7, site 145", "note": "Its form leaves a lasting rearrangement of the film.", "r²SCAN": 0.0}, {"member": "cell 7, site 73", "r²SCAN": 0.0}, {"member": "cell 8, site 107", "r²SCAN": 0.0}, {"member": "cell 8, site 125", "r²SCAN": 0.0}, {"member": "cell 8, site 156", "r²SCAN": 0.0}]}, {"quantity": "the Ga 2p shift of the nearest metal to an H on metal at charge −1 (with two electrons trapped on metals), with the hole, in eV", "methods_and_checks": ["Plane-wave PAW DFT in VASP 6.6.1, with the potentials In_d, Ga_d_GW, Zn, O and H, at 450 eV, in a periodic amorphous cell of about 72 metal atoms, made self-consistent at the one k-point (¼, ¼, ¼). Each run begins with a rough one in PBEsol, which in a charged cell gives a BRMIX warning, as it starts from neutral atoms. Every run is a single point at a structure that r²SCAN relaxed in our DFT code, in a cell that a learned potential had quenched. A defect's structure is a minimum from a search about one site. It needn't be the lowest there, nor its charge the stable one. The cell has one defect for about 100 O, and a uniform background cancels any charge. Its O are matched to the perfect film's by the least movement, which also names any vacant site, and a distance from the defect is from the nearest of that site and its H. r²SCAN and LAK are meta-GGAs, and HSE06 is a screened hybrid. A shift is a core electron's binding energy, as XPS sees it, less its element's mean in the perfect cell. An initial-state shift has no hole, and is that of the depth of r²SCAN's 1s level, for the metals too. A shift with the hole comes from the cost in total energy of taking an electron from one atom's O 1s, In 3d, Ga 2p or Zn 2p shell and out of the cell, while the valence electrons relax, without spin, and the atoms and the other core electrons are held. That cost less the 1s level's depth is set against its mean over eight O, or two atoms of that metal, drawn at random from the perfect cell, and the difference is added to the initial-state shift. A defect's cell is aligned with the perfect one on the levels of the half of the atoms that lie furthest from the defect. The atoms described are any hydroxyl's O, the nearest metal to any H on metal and, where electrons are trapped, the nearby metal or pair of metals whose spheres gain most s electrons in r²SCAN. Beside an H, those must also match the metals that hold the electrons in our DFT code. If that leaves no O or no metal, the most changed one is added, which is that within 4 Å whose 1s level the defect moves most, up or down. In, Ga and Zn count as bonded to O within 2.65, 2.35 and 2.5 Å, and to H within 2.45, 2.2 and 2.25, and H to O within 1.3. An initial-state shift can have the wrong sign beside a defect: in our first 450 or so defects, r²SCAN's hole added 0.4 to 1.0 eV at a hydroxyl, and took 0.3 to 1.0 eV from a metal with trapped electrons, 0.2 ± 0.1 from a hydride's metal and 0.1 ± 0.2 from an O beside a vacancy. Beside a charged defect that was alone, with no free carriers, the shifts would be roughly 0.2 eV higher for each positive charge and lower for each negative one, which can be 100% of them, and that isn't added. The few drawn atoms leave the zero of the shifts with a hole unsure by about 0.04 eV, or 8% of a shift of 0.5 eV. In five defects' cells, a cutoff of 600 eV or four k-points moved r²SCAN's shifts by at most 0.01 eV, or 2% of their mean size. Between gases, such shifts were within about 5% of those of PySCF with all electrons, though each metal had only two or three gases. No larger cell was tried, and no second code has repeated a film. Against hydroxyls' measured O 1s shifts in eight crystalline hydroxides and oxyhydroxides, r²SCAN's were 14% (0.16 eV) off on average, mostly too small, which passes our bar of 25%. LAK's and HSE06's were 12% off. In amorphous InGaZnO₄, ZnGa₂O₄ and ZnAl₂O₄, seven separations of O 1s from a metal's line, less the same in that metal's own oxide, were 92% (0.23 eV) off in r²SCAN, which misses that bar, though the sources themselves scatter by 0.1 to 0.3 eV. The shifts of metal–metal bonds in GaSe and InSe had the right sign and were 33% too small, but are too few for a test. No shift at a vacancy or a hydride was checked."], "members": [{"member": "cell 1, site 118, Ga 39 (3 O and 1 H)", "note": "Its form leaves a lasting rearrangement of the film. Its form is of a sort that in HSE06 is almost never as stable as charge +1, except in Ga-rich films with no In.", "LAK": -0.11, "HSE06": -0.18}, {"member": "cell 1, site 146, Ga 33 (4 O and 1 H)", "note": "Its form is shallow in r²SCAN, and may ionise in a larger cell. Its form lies over another that a wider search found at its site. Its form is of a sort that in HSE06 is almost never as stable as charge +1, except in Ga-rich films with no In.", "LAK": -0.09}, {"member": "cell 1, site 88, Ga 41 (3 O and 1 H)", "note": "Its form is shallow in r²SCAN, and may ionise in a larger cell. Its form is of a sort that in HSE06 is almost never as stable as charge +1, except in Ga-rich films with no In.", "r²SCAN": -0.34, "LAK": -0.35, "HSE06": -0.42}, {"note": "Its form is shallow in r²SCAN, and may ionise in a larger cell. Its form lies over another that a wider search found at its site. Its form is of a sort that in HSE06 is almost never as stable as charge +1, except in Ga-rich films with no In.", "r²SCAN": -0.23}, {"member": "cell 2, site 146, Ga 26 (3 O and 1 H)", "note": "Its form is shallow in r²SCAN, and may ionise in a larger cell. Its form is of a sort that in HSE06 is almost never as stable as charge +1, except in Ga-rich films with no In.", "r²SCAN": 0.01, "LAK": -0.01, "HSE06": -0.03}, {"member": "cell 2, site 153, Ga 37 (3 O and 1 H)", "note": "Its form lies over another that a wider search found at its site. Its form is of a sort that in HSE06 is almost never as stable as charge +1, except in Ga-rich films with no In.", "LAK": -0.18, "HSE06": -0.19}, {"member": "cell 3, site 167, from a later search, Ga 34 (4 O and 1 H)", "note": "Its form is shallow in r²SCAN, and may ionise in a larger cell. Its form lies over another that a wider search found at its site. Its form is of a sort that in HSE06 is almost never as stable as charge +1, except in Ga-rich films with no In.", "r²SCAN": -0.37, "LAK": -0.37, "HSE06": -0.36}, {"member": "cell 5, site 112, Ga 39 (3 O and 1 H)", "note": "Its form is shallow in r²SCAN, and may ionise in a larger cell. Its form leaves a lasting rearrangement of the film. Its form is of a sort that in HSE06 is almost never as stable as charge +1, except in Ga-rich films with no In.", "r²SCAN": -0.75, "HSE06": -0.81}, {"member": "cell 5, site 122, Ga 31 (4 O and 1 H)", "note": "Its form leaves a lasting rearrangement of the film. Its form is of a sort that in HSE06 is almost never as stable as charge +1, except in Ga-rich films with no In.", "r²SCAN": 0.11, "LAK": 0.09, "HSE06": 0.12}, {"member": "cell 5, site 145, Ga 29 (5 O and 1 H)", "note": "Its form leaves a lasting rearrangement of the film. Its form is of a sort that in HSE06 is almost never as stable as charge +1, except in Ga-rich films with no In.", "r²SCAN": 0.01, "LAK": 0.03, "HSE06": 0.01}, {"member": "cell 6, site 100, Ga 29 (3 O and 1 H)", "note": "Its form is shallow in r²SCAN, and may ionise in a larger cell. Its form leaves a lasting rearrangement of the film. Its form lies over another that a wider search found at its site. Its form is of a sort that in HSE06 is almost never as stable as charge +1, except in Ga-rich films with no In.", "r²SCAN": 0.03, "LAK": 0.0, "HSE06": 0.03}, {"member": "cell 6, site 118, Ga 27 (3 O and 1 H)", "note": "Its form is shallow in r²SCAN, and may ionise in a larger cell. Its form is of a sort that in HSE06 is almost never as stable as charge +1, except in Ga-rich films with no In.", "LAK": -0.2}, {"member": "cell 7, site 145, Ga 26 (3 O and 1 H)", "note": "Its form is shallow in r²SCAN, and may ionise in a larger cell. Its form is of a sort that in HSE06 is almost never as stable as charge +1, except in Ga-rich films with no In.", "r²SCAN": 0.07, "LAK": 0.06, "HSE06": 0.01}, {"member": "cell 7, site 73, Ga 34 (4 O and 1 H)", "note": "Its form is shallow in r²SCAN, and may ionise in a larger cell. Its form leaves a lasting rearrangement of the film. Its form lies over another that a wider search found at its site. Its form is of a sort that in HSE06 is almost never as stable as charge +1, except in Ga-rich films with no In. Its form relaxes to another structure in HSE06.", "HSE06": -0.19}]}, {"quantity": "the Ga 2p shift of the nearest metal to an H on metal at charge +1, with the hole, in eV", "methods_and_checks": ["Plane-wave PAW DFT in VASP 6.6.1, with the potentials In_d, Ga_d_GW, Zn, O and H, at 450 eV, in a periodic amorphous cell of about 72 metal atoms, made self-consistent at the one k-point (¼, ¼, ¼). Each run begins with a rough one in PBEsol, which in a charged cell gives a BRMIX warning, as it starts from neutral atoms. Every run is a single point at a structure that r²SCAN relaxed in our DFT code, in a cell that a learned potential had quenched. A defect's structure is a minimum from a search about one site. It needn't be the lowest there, nor its charge the stable one. The cell has one defect for about 100 O, and a uniform background cancels any charge. Its O are matched to the perfect film's by the least movement, which also names any vacant site, and a distance from the defect is from the nearest of that site and its H. r²SCAN and LAK are meta-GGAs, and HSE06 is a screened hybrid. A shift is a core electron's binding energy, as XPS sees it, less its element's mean in the perfect cell. An initial-state shift has no hole, and is that of the depth of r²SCAN's 1s level, for the metals too. A shift with the hole comes from the cost in total energy of taking an electron from one atom's O 1s, In 3d, Ga 2p or Zn 2p shell and out of the cell, while the valence electrons relax, without spin, and the atoms and the other core electrons are held. That cost less the 1s level's depth is set against its mean over eight O, or two atoms of that metal, drawn at random from the perfect cell, and the difference is added to the initial-state shift. A defect's cell is aligned with the perfect one on the levels of the half of the atoms that lie furthest from the defect. The atoms described are any hydroxyl's O, the nearest metal to any H on metal and, where electrons are trapped, the nearby metal or pair of metals whose spheres gain most s electrons in r²SCAN. Beside an H, those must also match the metals that hold the electrons in our DFT code. If that leaves no O or no metal, the most changed one is added, which is that within 4 Å whose 1s level the defect moves most, up or down. In, Ga and Zn count as bonded to O within 2.65, 2.35 and 2.5 Å, and to H within 2.45, 2.2 and 2.25, and H to O within 1.3. An initial-state shift can have the wrong sign beside a defect: in our first 450 or so defects, r²SCAN's hole added 0.4 to 1.0 eV at a hydroxyl, and took 0.3 to 1.0 eV from a metal with trapped electrons, 0.2 ± 0.1 from a hydride's metal and 0.1 ± 0.2 from an O beside a vacancy. Beside a charged defect that was alone, with no free carriers, the shifts would be roughly 0.2 eV higher for each positive charge and lower for each negative one, which can be 100% of them, and that isn't added. The few drawn atoms leave the zero of the shifts with a hole unsure by about 0.04 eV, or 8% of a shift of 0.5 eV. In five defects' cells, a cutoff of 600 eV or four k-points moved r²SCAN's shifts by at most 0.01 eV, or 2% of their mean size. Between gases, such shifts were within about 5% of those of PySCF with all electrons, though each metal had only two or three gases. No larger cell was tried, and no second code has repeated a film. Against hydroxyls' measured O 1s shifts in eight crystalline hydroxides and oxyhydroxides, r²SCAN's were 14% (0.16 eV) off on average, mostly too small, which passes our bar of 25%. LAK's and HSE06's were 12% off. In amorphous InGaZnO₄, ZnGa₂O₄ and ZnAl₂O₄, seven separations of O 1s from a metal's line, less the same in that metal's own oxide, were 92% (0.23 eV) off in r²SCAN, which misses that bar, though the sources themselves scatter by 0.1 to 0.3 eV. The shifts of metal–metal bonds in GaSe and InSe had the right sign and were 33% too small, but are too few for a test. No shift at a vacancy or a hydride was checked."], "members": [{"member": "cell 1, site 118, Ga 39 (3 O and 1 H)", "r²SCAN": 0.1, "HSE06": 0.08}, {"member": "cell 1, site 146, Ga 33 (5 O and 1 H)", "note": "Its form leaves a lasting rearrangement of the film.", "LAK": -0.09}, {"member": "cell 1, site 88, Ga 41 (3 O and 1 H)", "r²SCAN": 0.12, "LAK": 0.12, "HSE06": 0.09}, {"member": "cell 2, site 146, Ga 26 (3 O and 1 H)", "r²SCAN": 0.06, "LAK": 0.04, "HSE06": 0.03}, {"member": "cell 2, site 153, Ga 37 (3 O and 1 H)", "r²SCAN": -0.43, "LAK": -0.46, "HSE06": -0.47}, {"member": "cell 3, site 101, Ga 46 (4 O and 1 H)", "r²SCAN": 0.29, "LAK": 0.31, "HSE06": 0.33}, {"member": "cell 4, site 84, Ga 34 (4 O and 1 H)", "r²SCAN": 0.02, "LAK": 0.04, "HSE06": 0.02}, {"member": "cell 5, site 112, Ga 39 (3 O and 1 H)", "r²SCAN": -0.42, "LAK": -0.48, "HSE06": -0.44}, {"member": "cell 5, site 122, Ga 27 (3 O and 1 H)", "note": "Its form leaves a lasting rearrangement of the film.", "r²SCAN": 0.7, "LAK": 0.7, "HSE06": 0.73}, {"member": "cell 5, site 145, Ga 29 (4 O and 1 H)", "r²SCAN": 0.55, "HSE06": 0.59}, {"member": "cell 6, site 100, Ga 29 (3 O and 1 H)", "r²SCAN": 0.19, "HSE06": 0.19}, {"member": "cell 6, site 118, Ga 27 (3 O and 1 H)", "note": "Its form leaves a lasting rearrangement of the film.", "r²SCAN": -0.74, "LAK": -0.79, "HSE06": -0.81}, {"member": "cell 7, site 73, Ga 34 (4 O and 1 H)", "r²SCAN": 0.34, "LAK": 0.37, "HSE06": 0.34}]}, {"quantity": "the In 3d shift of a metal with a share of the trapped electrons at charge −1 (with two electrons trapped on metals), with the hole, in eV", "methods_and_checks": ["Plane-wave PAW DFT in VASP 6.6.1, with the potentials In_d, Ga_d_GW, Zn, O and H, at 450 eV, in a periodic amorphous cell of about 72 metal atoms, made self-consistent at the one k-point (¼, ¼, ¼). Each run begins with a rough one in PBEsol, which in a charged cell gives a BRMIX warning, as it starts from neutral atoms. Every run is a single point at a structure that r²SCAN relaxed in our DFT code, in a cell that a learned potential had quenched. A defect's structure is a minimum from a search about one site. It needn't be the lowest there, nor its charge the stable one. The cell has one defect for about 100 O, and a uniform background cancels any charge. Its O are matched to the perfect film's by the least movement, which also names any vacant site, and a distance from the defect is from the nearest of that site and its H. r²SCAN and LAK are meta-GGAs, and HSE06 is a screened hybrid. A shift is a core electron's binding energy, as XPS sees it, less its element's mean in the perfect cell. An initial-state shift has no hole, and is that of the depth of r²SCAN's 1s level, for the metals too. A shift with the hole comes from the cost in total energy of taking an electron from one atom's O 1s, In 3d, Ga 2p or Zn 2p shell and out of the cell, while the valence electrons relax, without spin, and the atoms and the other core electrons are held. That cost less the 1s level's depth is set against its mean over eight O, or two atoms of that metal, drawn at random from the perfect cell, and the difference is added to the initial-state shift. A defect's cell is aligned with the perfect one on the levels of the half of the atoms that lie furthest from the defect. The atoms described are any hydroxyl's O, the nearest metal to any H on metal and, where electrons are trapped, the nearby metal or pair of metals whose spheres gain most s electrons in r²SCAN. Beside an H, those must also match the metals that hold the electrons in our DFT code. If that leaves no O or no metal, the most changed one is added, which is that within 4 Å whose 1s level the defect moves most, up or down. In, Ga and Zn count as bonded to O within 2.65, 2.35 and 2.5 Å, and to H within 2.45, 2.2 and 2.25, and H to O within 1.3. An initial-state shift can have the wrong sign beside a defect: in our first 450 or so defects, r²SCAN's hole added 0.4 to 1.0 eV at a hydroxyl, and took 0.3 to 1.0 eV from a metal with trapped electrons, 0.2 ± 0.1 from a hydride's metal and 0.1 ± 0.2 from an O beside a vacancy. Beside a charged defect that was alone, with no free carriers, the shifts would be roughly 0.2 eV higher for each positive charge and lower for each negative one, which can be 100% of them, and that isn't added. The few drawn atoms leave the zero of the shifts with a hole unsure by about 0.04 eV, or 8% of a shift of 0.5 eV. In five defects' cells, a cutoff of 600 eV or four k-points moved r²SCAN's shifts by at most 0.01 eV, or 2% of their mean size. Between gases, such shifts were within about 5% of those of PySCF with all electrons, though each metal had only two or three gases. No larger cell was tried, and no second code has repeated a film. Against hydroxyls' measured O 1s shifts in eight crystalline hydroxides and oxyhydroxides, r²SCAN's were 14% (0.16 eV) off on average, mostly too small, which passes our bar of 25%. LAK's and HSE06's were 12% off. In amorphous InGaZnO₄, ZnGa₂O₄ and ZnAl₂O₄, seven separations of O 1s from a metal's line, less the same in that metal's own oxide, were 92% (0.23 eV) off in r²SCAN, which misses that bar, though the sources themselves scatter by 0.1 to 0.3 eV. The shifts of metal–metal bonds in GaSe and InSe had the right sign and were 33% too small, but are too few for a test. No shift at a vacancy or a hydride was checked."], "members": [{"member": "cell 1, site 118, In 17 (3 O)", "note": "Its form leaves a lasting rearrangement of the film. Its form is of a sort that in HSE06 is almost never as stable as charge +1, except in Ga-rich films with no In.", "r²SCAN": 0.03, "LAK": 0.04, "HSE06": 0.05}, {"member": "cell 1, site 88, In 1 (4 O)", "note": "Its form is shallow in r²SCAN, and may ionise in a larger cell. Its form is of a sort that in HSE06 is almost never as stable as charge +1, except in Ga-rich films with no In.", "r²SCAN": -0.65, "LAK": -0.63, "HSE06": -0.71}, {"member": "cell 1, site 88, In 6 (4 O)", "note": "Its form is shallow in r²SCAN, and may ionise in a larger cell. Its form is of a sort that in HSE06 is almost never as stable as charge +1, except in Ga-rich films with no In.", "r²SCAN": -0.62, "LAK": -0.68, "HSE06": -0.68}, {"note": "Its form is of a sort that in HSE06 is almost never as stable as charge +1, except in Ga-rich films with no In.", "r²SCAN": -0.09, "LAK": -0.04}, {"member": "cell 2, site 146, In 21 (3 O)", "note": "Its form is shallow in r²SCAN, and may ionise in a larger cell. Its form is of a sort that in HSE06 is almost never as stable as charge +1, except in Ga-rich films with no In.", "r²SCAN": -0.66, "LAK": -0.66, "HSE06": -0.75}, {"member": "cell 2, site 153, In 5 (5 O)", "note": "Its form lies over another that a wider search found at its site. Its form is of a sort that in HSE06 is almost never as stable as charge +1, except in Ga-rich films with no In."}, {"member": "cell 3, site 101, In 12 (5 O)", "note": "Its form is shallow in r²SCAN, and may ionise in a larger cell. Its form is of a sort that in HSE06 is almost never as stable as charge +1, except in Ga-rich films with no In."}, {"member": "cell 3, site 101, In 9 (4 O)", "note": "Its form is shallow in r²SCAN, and may ionise in a larger cell. Its form is of a sort that in HSE06 is almost never as stable as charge +1, except in Ga-rich films with no In.", "r²SCAN": -0.46, "LAK": -0.47, "HSE06": -0.54}, {"note": "Its form leaves a lasting rearrangement of the film. Its form is of a sort that in HSE06 is almost never as stable as charge +1, except in Ga-rich films with no In.", "r²SCAN": -0.05, "LAK": -0.05, "HSE06": -0.06}, {"member": "cell 3, site 167, from a later search, In 7 (5 O)", "note": "Its form is shallow in r²SCAN, and may ionise in a larger cell. Its form lies over another that a wider search found at its site. Its form is of a sort that in HSE06 is almost never as stable as charge +1, except in Ga-rich films with no In.", "r²SCAN": -0.67, "LAK": -0.67, "HSE06": -0.77}, {"note": "Its form is shallow in r²SCAN, and may ionise in a larger cell. Its form leaves a lasting rearrangement of the film. Its form is of a sort that in HSE06 is almost never as stable as charge +1, except in Ga-rich films with no In."}, {"member": "cell 4, site 79, In 13 (5 O)", "note": "Its form is shallow in r²SCAN, and may ionise in a larger cell. Its form leaves a lasting rearrangement of the film. Its form is of a sort that in HSE06 is almost never as stable as charge +1, except in Ga-rich films with no In.", "r²SCAN": -0.59, "LAK": -0.61, "HSE06": -0.68}, {"member": "cell 4, site 84, In 14 (5 O)", "note": "Its form is shallow in r²SCAN, and may ionise in a larger cell. Its form lies over another that a wider search found at its site. Its form is of a sort that in HSE06 is almost never as stable as charge +1, except in Ga-rich films with no In.", "r²SCAN": -0.44, "LAK": -0.47, "HSE06": -0.51}, {"member": "cell 4, site 84, In 20 (3 O)", "note": "Its form is shallow in r²SCAN, and may ionise in a larger cell. Its form lies over another that a wider search found at its site. Its form is of a sort that in HSE06 is almost never as stable as charge +1, except in Ga-rich films with no In.", "r²SCAN": -0.46, "LAK": -0.54, "HSE06": -0.5}, {"member": "cell 4, site 84, from a later search, In 20 (3 O)", "note": "Its form lies over another that a wider search found at its site. Its form is of a sort that in HSE06 is almost never as stable as charge +1, except in Ga-rich films with no In.", "r²SCAN": -0.02, "LAK": -0.04, "HSE06": -0.04}, {"member": "cell 5, site 112, In 13 (4 O)", "note": "Its form is shallow in r²SCAN, and may ionise in a larger cell. Its form leaves a lasting rearrangement of the film. Its form is of a sort that in HSE06 is almost never as stable as charge +1, except in Ga-rich films with no In.", "r²SCAN": -0.56, "LAK": -0.56, "HSE06": -0.65}, {"member": "cell 5, site 122, In 0 (3 O)", "note": "Its form leaves a lasting rearrangement of the film. Its form is of a sort that in HSE06 is almost never as stable as charge +1, except in Ga-rich films with no In.", "r²SCAN": -0.07, "LAK": -0.07, "HSE06": -0.09}, {"member": "cell 5, site 122, In 20 (4 O)", "note": "Its form leaves a lasting rearrangement of the film. Its form is of a sort that in HSE06 is almost never as stable as charge +1, except in Ga-rich films with no In.", "r²SCAN": 0.3, "LAK": 0.28, "HSE06": 0.28}, {"member": "cell 5, site 145, In 6 (4 O)", "note": "Its form leaves a lasting rearrangement of the film. Its form is of a sort that in HSE06 is almost never as stable as charge +1, except in Ga-rich films with no In.", "r²SCAN": -0.1, "LAK": -0.1}, {"member": "cell 6, site 100, In 9 (3 O)", "note": "Its form is shallow in r²SCAN, and may ionise in a larger cell. Its form leaves a lasting rearrangement of the film. Its form lies over another that a wider search found at its site. Its form is of a sort that in HSE06 is almost never as stable as charge +1, except in Ga-rich films with no In.", "r²SCAN": -0.92, "LAK": -0.96, "HSE06": -1.01}, {"member": "cell 6, site 118, In 17 (3 O)", "note": "Its form is shallow in r²SCAN, and may ionise in a larger cell. Its form is of a sort that in HSE06 is almost never as stable as charge +1, except in Ga-rich films with no In.", "r²SCAN": -0.99, "LAK": -1.0, "HSE06": -1.2}, {"member": "cell 6, site 80, In 18 (5 O)", "note": "Its form leaves a lasting rearrangement of the film. Its form is of a sort that in HSE06 is almost never as stable as charge +1, except in Ga-rich films with no In.", "LAK": -0.59, "HSE06": -0.6}, {"member": "cell 6, site 80, In 2 (3 O and 1 H)", "note": "Its form leaves a lasting rearrangement of the film. Its form is of a sort that in HSE06 is almost never as stable as charge +1, except in Ga-rich films with no In."}, {"member": "cell 7, site 145, In 6 (4 O)", "note": "Its form is shallow in r²SCAN, and may ionise in a larger cell. Its form is of a sort that in HSE06 is almost never as stable as charge +1, except in Ga-rich films with no In.", "r²SCAN": -0.74, "LAK": -0.76, "HSE06": -0.84}, {"member": "cell 7, site 73, In 12 (5 O)", "note": "Its form is shallow in r²SCAN, and may ionise in a larger cell. Its form leaves a lasting rearrangement of the film. Its form lies over another that a wider search found at its site. Its form is of a sort that in HSE06 is almost never as stable as charge +1, except in Ga-rich films with no In. Its form relaxes to another structure in HSE06.", "HSE06": -0.2}, {"member": "cell 7, site 73, In 3 (3 O)", "note": "Its form is shallow in r²SCAN, and may ionise in a larger cell. Its form leaves a lasting rearrangement of the film. Its form lies over another that a wider search found at its site. Its form is of a sort that in HSE06 is almost never as stable as charge +1, except in Ga-rich films with no In. Its form relaxes to another structure in HSE06.", "r²SCAN": -0.43, "LAK": -0.49, "HSE06": -0.49}, {"member": "cell 8, site 125, In 20 (3 O)", "note": "Its form leaves a lasting rearrangement of the film. Its form is of a sort that in HSE06 is almost never as stable as charge +1, except in Ga-rich films with no In.", "r²SCAN": 0.43, "HSE06": 0.46}, {"member": "cell 8, site 156, In 6 (2 O and 1 H)", "note": "Its form leaves a lasting rearrangement of the film. Its form lies over another that a wider search found at its site. Its form is of a sort that in HSE06 is almost never as stable as charge +1, except in Ga-rich films with no In.", "r²SCAN": 0.32, "LAK": 0.32, "HSE06": 0.33}]}, {"quantity": "the O 1s shift of the most changed O within 4 Å at charge +1, with the hole, in eV", "methods_and_checks": ["Plane-wave PAW DFT in VASP 6.6.1, with the potentials In_d, Ga_d_GW, Zn, O and H, at 450 eV, in a periodic amorphous cell of about 72 metal atoms, made self-consistent at the one k-point (¼, ¼, ¼). Each run begins with a rough one in PBEsol, which in a charged cell gives a BRMIX warning, as it starts from neutral atoms. Every run is a single point at a structure that r²SCAN relaxed in our DFT code, in a cell that a learned potential had quenched. A defect's structure is a minimum from a search about one site. It needn't be the lowest there, nor its charge the stable one. The cell has one defect for about 100 O, and a uniform background cancels any charge. Its O are matched to the perfect film's by the least movement, which also names any vacant site, and a distance from the defect is from the nearest of that site and its H. r²SCAN and LAK are meta-GGAs, and HSE06 is a screened hybrid. A shift is a core electron's binding energy, as XPS sees it, less its element's mean in the perfect cell. An initial-state shift has no hole, and is that of the depth of r²SCAN's 1s level, for the metals too. A shift with the hole comes from the cost in total energy of taking an electron from one atom's O 1s, In 3d, Ga 2p or Zn 2p shell and out of the cell, while the valence electrons relax, without spin, and the atoms and the other core electrons are held. That cost less the 1s level's depth is set against its mean over eight O, or two atoms of that metal, drawn at random from the perfect cell, and the difference is added to the initial-state shift. A defect's cell is aligned with the perfect one on the levels of the half of the atoms that lie furthest from the defect. The atoms described are any hydroxyl's O, the nearest metal to any H on metal and, where electrons are trapped, the nearby metal or pair of metals whose spheres gain most s electrons in r²SCAN. Beside an H, those must also match the metals that hold the electrons in our DFT code. If that leaves no O or no metal, the most changed one is added, which is that within 4 Å whose 1s level the defect moves most, up or down. In, Ga and Zn count as bonded to O within 2.65, 2.35 and 2.5 Å, and to H within 2.45, 2.2 and 2.25, and H to O within 1.3. An initial-state shift can have the wrong sign beside a defect: in our first 450 or so defects, r²SCAN's hole added 0.4 to 1.0 eV at a hydroxyl, and took 0.3 to 1.0 eV from a metal with trapped electrons, 0.2 ± 0.1 from a hydride's metal and 0.1 ± 0.2 from an O beside a vacancy. Beside a charged defect that was alone, with no free carriers, the shifts would be roughly 0.2 eV higher for each positive charge and lower for each negative one, which can be 100% of them, and that isn't added. The few drawn atoms leave the zero of the shifts with a hole unsure by about 0.04 eV, or 8% of a shift of 0.5 eV. In five defects' cells, a cutoff of 600 eV or four k-points moved r²SCAN's shifts by at most 0.01 eV, or 2% of their mean size. Between gases, such shifts were within about 5% of those of PySCF with all electrons, though each metal had only two or three gases. No larger cell was tried, and no second code has repeated a film. Against hydroxyls' measured O 1s shifts in eight crystalline hydroxides and oxyhydroxides, r²SCAN's were 14% (0.16 eV) off on average, mostly too small, which passes our bar of 25%. LAK's and HSE06's were 12% off. In amorphous InGaZnO₄, ZnGa₂O₄ and ZnAl₂O₄, seven separations of O 1s from a metal's line, less the same in that metal's own oxide, were 92% (0.23 eV) off in r²SCAN, which misses that bar, though the sources themselves scatter by 0.1 to 0.3 eV. The shifts of metal–metal bonds in GaSe and InSe had the right sign and were 33% too small, but are too few for a test. No shift at a vacancy or a hydride was checked."], "members": [{"member": "cell 1, site 118, O 129 (In2Ga)", "r²SCAN": 0.58, "LAK": 0.6, "HSE06": 0.62}, {"member": "cell 1, site 146, O 91 (InGa2)", "note": "Its form leaves a lasting rearrangement of the film.", "r²SCAN": -0.23, "LAK": -0.23}, {"LAK": 0.56, "HSE06": 0.56}, {"note": "Its form leaves a lasting rearrangement of the film.", "r²SCAN": 0.03, "LAK": 0.04, "HSE06": 0.01}, {"member": "cell 2, site 146, O 88 (In2Zn)", "r²SCAN": -0.04, "LAK": -0.07, "HSE06": -0.01}, {"member": "cell 2, site 153, O 129 (In2Zn2)", "r²SCAN": -0.3, "LAK": -0.32, "HSE06": -0.31}, {"member": "cell 3, site 101, O 80 (InZn3)", "r²SCAN": -0.23, "LAK": -0.26}, {"r²SCAN": 0.75, "LAK": 0.74, "HSE06": 0.75}, {"member": "cell 3, site 167, O 122 (In2GaZn2)", "r²SCAN": 0.3, "LAK": 0.28, "HSE06": 0.33}, {"r²SCAN": -0.08, "LAK": -0.07, "HSE06": -0.08}, {"note": "Its form leaves a lasting rearrangement of the film.", "LAK": -0.18, "HSE06": -0.19}, {"member": "cell 4, site 84, O 110 (In2Zn2)", "r²SCAN": 0.49, "LAK": 0.48, "HSE06": 0.52}, {"member": "cell 5, site 112, O 159 (GaZn2)", "r²SCAN": -0.71, "LAK": -0.74, "HSE06": -0.79}, {"note": "Its form leaves a lasting rearrangement of the film.", "r²SCAN": 0.47, "LAK": 0.5, "HSE06": 0.48}, {"member": "cell 5, site 145, O 126 (In2GaZn)", "r²SCAN": -0.03, "LAK": -0.03, "HSE06": -0.02}, {"member": "cell 6, site 100, O 74 (InGa2Zn)", "r²SCAN": 0.4, "HSE06": 0.4}, {"member": "cell 6, site 118, O 106 (In3)", "note": "Its form leaves a lasting rearrangement of the film.", "r²SCAN": -0.68, "HSE06": -0.68}, {"member": "cell 6, site 80, O 119 (In2GaZn)", "r²SCAN": 0.36, "LAK": 0.35}, {"note": "Its form leaves a lasting rearrangement of the film.", "r²SCAN": 0.11, "LAK": 0.11, "HSE06": 0.1}, {"member": "cell 7, site 145, O 89 (In2Ga)", "note": "Its form leaves a lasting rearrangement of the film.", "r²SCAN": -0.11, "LAK": -0.08, "HSE06": -0.07}, {"member": "cell 7, site 73, O 99 (Ga3)", "LAK": 0.74, "HSE06": 0.76}, {"HSE06": 0.4}, {"member": "cell 8, site 125, O 160 (InGaZn)", "r²SCAN": 0.61, "LAK": 0.6, "HSE06": 0.62}, {"member": "cell 8, site 156, O 73 (InGaZn)", "r²SCAN": -0.05, "LAK": -0.06, "HSE06": -0.08}]}, {"quantity": "the O 1s shift of the most changed O within 4 Å at charge −1 (with two electrons trapped on metals), with the hole, in eV", "methods_and_checks": ["Plane-wave PAW DFT in VASP 6.6.1, with the potentials In_d, Ga_d_GW, Zn, O and H, at 450 eV, in a periodic amorphous cell of about 72 metal atoms, made self-consistent at the one k-point (¼, ¼, ¼). Each run begins with a rough one in PBEsol, which in a charged cell gives a BRMIX warning, as it starts from neutral atoms. Every run is a single point at a structure that r²SCAN relaxed in our DFT code, in a cell that a learned potential had quenched. A defect's structure is a minimum from a search about one site. It needn't be the lowest there, nor its charge the stable one. The cell has one defect for about 100 O, and a uniform background cancels any charge. Its O are matched to the perfect film's by the least movement, which also names any vacant site, and a distance from the defect is from the nearest of that site and its H. r²SCAN and LAK are meta-GGAs, and HSE06 is a screened hybrid. A shift is a core electron's binding energy, as XPS sees it, less its element's mean in the perfect cell. An initial-state shift has no hole, and is that of the depth of r²SCAN's 1s level, for the metals too. A shift with the hole comes from the cost in total energy of taking an electron from one atom's O 1s, In 3d, Ga 2p or Zn 2p shell and out of the cell, while the valence electrons relax, without spin, and the atoms and the other core electrons are held. That cost less the 1s level's depth is set against its mean over eight O, or two atoms of that metal, drawn at random from the perfect cell, and the difference is added to the initial-state shift. A defect's cell is aligned with the perfect one on the levels of the half of the atoms that lie furthest from the defect. The atoms described are any hydroxyl's O, the nearest metal to any H on metal and, where electrons are trapped, the nearby metal or pair of metals whose spheres gain most s electrons in r²SCAN. Beside an H, those must also match the metals that hold the electrons in our DFT code. If that leaves no O or no metal, the most changed one is added, which is that within 4 Å whose 1s level the defect moves most, up or down. In, Ga and Zn count as bonded to O within 2.65, 2.35 and 2.5 Å, and to H within 2.45, 2.2 and 2.25, and H to O within 1.3. An initial-state shift can have the wrong sign beside a defect: in our first 450 or so defects, r²SCAN's hole added 0.4 to 1.0 eV at a hydroxyl, and took 0.3 to 1.0 eV from a metal with trapped electrons, 0.2 ± 0.1 from a hydride's metal and 0.1 ± 0.2 from an O beside a vacancy. Beside a charged defect that was alone, with no free carriers, the shifts would be roughly 0.2 eV higher for each positive charge and lower for each negative one, which can be 100% of them, and that isn't added. The few drawn atoms leave the zero of the shifts with a hole unsure by about 0.04 eV, or 8% of a shift of 0.5 eV. In five defects' cells, a cutoff of 600 eV or four k-points moved r²SCAN's shifts by at most 0.01 eV, or 2% of their mean size. Between gases, such shifts were within about 5% of those of PySCF with all electrons, though each metal had only two or three gases. No larger cell was tried, and no second code has repeated a film. Against hydroxyls' measured O 1s shifts in eight crystalline hydroxides and oxyhydroxides, r²SCAN's were 14% (0.16 eV) off on average, mostly too small, which passes our bar of 25%. LAK's and HSE06's were 12% off. In amorphous InGaZnO₄, ZnGa₂O₄ and ZnAl₂O₄, seven separations of O 1s from a metal's line, less the same in that metal's own oxide, were 92% (0.23 eV) off in r²SCAN, which misses that bar, though the sources themselves scatter by 0.1 to 0.3 eV. The shifts of metal–metal bonds in GaSe and InSe had the right sign and were 33% too small, but are too few for a test. No shift at a vacancy or a hydride was checked."], "members": [{"member": "cell 1, site 118, O 134 (Ga2Zn)", "note": "Its form leaves a lasting rearrangement of the film. Its form is of a sort that in HSE06 is almost never as stable as charge +1, except in Ga-rich films with no In.", "r²SCAN": -0.06, "LAK": -0.08, "HSE06": -0.09}, {"member": "cell 1, site 146, O 91 (In2Ga2)", "note": "Its form is shallow in r²SCAN, and may ionise in a larger cell. Its form lies over another that a wider search found at its site. Its form is of a sort that in HSE06 is almost never as stable as charge +1, except in Ga-rich films with no In.", "r²SCAN": -0.39, "LAK": -0.4}, {"note": "Its form is shallow in r²SCAN, and may ionise in a larger cell. Its form is of a sort that in HSE06 is almost never as stable as charge +1, except in Ga-rich films with no In.", "LAK": -0.74, "HSE06": -0.77}, {"note": "Its form is shallow in r²SCAN, and may ionise in a larger cell. Its form lies over another that a wider search found at its site. Its form is of a sort that in HSE06 is almost never as stable as charge +1, except in Ga-rich films with no In.", "r²SCAN": -0.4, "LAK": -0.48, "HSE06": -0.47}, {"note": "Its form is of a sort that in HSE06 is almost never as stable as charge +1, except in Ga-rich films with no In.", "r²SCAN": -0.08}, {"member": "cell 2, site 146, O 159 (GaZn2)", "note": "Its form is shallow in r²SCAN, and may ionise in a larger cell. Its form is of a sort that in HSE06 is almost never as stable as charge +1, except in Ga-rich films with no In.", "r²SCAN": 0.46, "HSE06": 0.44}, {"member": "cell 2, site 153, O 73 (InGaZn2)", "note": "Its form lies over another that a wider search found at its site. Its form is of a sort that in HSE06 is almost never as stable as charge +1, except in Ga-rich films with no In.", "r²SCAN": 0.03, "LAK": 0.01, "HSE06": 0.01}, {"member": "cell 3, site 101, O 80 (InZn3)", "note": "Its form is shallow in r²SCAN, and may ionise in a larger cell. Its form is of a sort that in HSE06 is almost never as stable as charge +1, except in Ga-rich films with no In.", "r²SCAN": -0.37, "LAK": -0.4}, {"note": "Its form leaves a lasting rearrangement of the film. Its form is of a sort that in HSE06 is almost never as stable as charge +1, except in Ga-rich films with no In.", "r²SCAN": -0.66, "LAK": -0.68, "HSE06": -0.68}, {"member": "cell 3, site 167, O 150 (InGaZn)", "note": "Its form is shallow in r²SCAN, and may ionise in a larger cell. Its form lies over another that a wider search found at its site. Its form is of a sort that in HSE06 is almost never as stable as charge +1, except in Ga-rich films with no In.", "r²SCAN": -1.08, "LAK": -1.15, "HSE06": -1.17}, {"member": "cell 3, site 167, from a later search, O 163 (Ga2Zn2)", "note": "Its form is shallow in r²SCAN, and may ionise in a larger cell. Its form lies over another that a wider search found at its site. Its form is of a sort that in HSE06 is almost never as stable as charge +1, except in Ga-rich films with no In.", "LAK": 0.19}, {"note": "Its form is shallow in r²SCAN, and may ionise in a larger cell. Its form leaves a lasting rearrangement of the film. Its form is of a sort that in HSE06 is almost never as stable as charge +1, except in Ga-rich films with no In."}, {"note": "Its form is shallow in r²SCAN, and may ionise in a larger cell. Its form leaves a lasting rearrangement of the film. Its form is of a sort that in HSE06 is almost never as stable as charge +1, except in Ga-rich films with no In.", "HSE06": -0.27}, {"member": "cell 4, site 84, O 128 (InZn2)", "note": "Its form is shallow in r²SCAN, and may ionise in a larger cell. Its form lies over another that a wider search found at its site. Its form is of a sort that in HSE06 is almost never as stable as charge +1, except in Ga-rich films with no In.", "r²SCAN": -0.68, "LAK": -0.71, "HSE06": -0.7}, {"member": "cell 4, site 84, from a later search, O 155 (InGa2)", "note": "Its form lies over another that a wider search found at its site. Its form is of a sort that in HSE06 is almost never as stable as charge +1, except in Ga-rich films with no In.", "r²SCAN": 0.02, "LAK": 0.02, "HSE06": 0.05}, {"member": "cell 5, site 112, O 97 (InGaZn)", "note": "Its form is shallow in r²SCAN, and may ionise in a larger cell. Its form leaves a lasting rearrangement of the film. Its form is of a sort that in HSE06 is almost never as stable as charge +1, except in Ga-rich films with no In.", "r²SCAN": -0.58, "LAK": -0.61, "HSE06": -0.6}, {"member": "cell 5, site 122, O 95 (InGa2)", "note": "Its form leaves a lasting rearrangement of the film. Its form is of a sort that in HSE06 is almost never as stable as charge +1, except in Ga-rich films with no In.", "HSE06": -0.23}, {"member": "cell 5, site 145, O 155 (InGa2)", "note": "Its form leaves a lasting rearrangement of the film. Its form is of a sort that in HSE06 is almost never as stable as charge +1, except in Ga-rich films with no In.", "HSE06": -0.23}, {"member": "cell 6, site 100, O 112 (InZn2)", "note": "Its form is shallow in r²SCAN, and may ionise in a larger cell. Its form leaves a lasting rearrangement of the film. Its form lies over another that a wider search found at its site. Its form is of a sort that in HSE06 is almost never as stable as charge +1, except in Ga-rich films with no In.", "r²SCAN": -0.46, "LAK": -0.46, "HSE06": -0.49}, {"member": "cell 6, site 118, O 146 (In2Zn)", "note": "Its form is shallow in r²SCAN, and may ionise in a larger cell. Its form is of a sort that in HSE06 is almost never as stable as charge +1, except in Ga-rich films with no In.", "r²SCAN": -1.43, "LAK": -1.46, "HSE06": -1.56}, {"member": "cell 6, site 80, O 77 (InGa2)", "note": "Its form leaves a lasting rearrangement of the film. Its form is of a sort that in HSE06 is almost never as stable as charge +1, except in Ga-rich films with no In.", "r²SCAN": 0.28, "LAK": 0.3, "HSE06": 0.28}, {"member": "cell 7, site 145, O 138 (In2GaZn)", "note": "Its form is shallow in r²SCAN, and may ionise in a larger cell. Its form is of a sort that in HSE06 is almost never as stable as charge +1, except in Ga-rich films with no In.", "r²SCAN": 0.04, "LAK": 0.04, "HSE06": 0.03}, {"member": "cell 7, site 73, O 127 (Ga2)", "note": "Its form is shallow in r²SCAN, and may ionise in a larger cell. Its form leaves a lasting rearrangement of the film. Its form lies over another that a wider search found at its site. Its form is of a sort that in HSE06 is almost never as stable as charge +1, except in Ga-rich films with no In. Its form relaxes to another structure in HSE06.", "r²SCAN": -0.46, "LAK": -0.44, "HSE06": -0.48}, {"note": "Its form is shallow in r²SCAN, and may ionise in a larger cell. Its form leaves a lasting rearrangement of the film. Its form is of a sort that in HSE06 is almost never as stable as charge +1, except in Ga-rich films with no In."}, {"member": "cell 8, site 125, O 160 (InGaZn)", "note": "Its form leaves a lasting rearrangement of the film. Its form is of a sort that in HSE06 is almost never as stable as charge +1, except in Ga-rich films with no In.", "r²SCAN": 0.64, "LAK": 0.66, "HSE06": 0.64}, {"member": "cell 8, site 156, O 127 (InGa2Zn)", "note": "Its form leaves a lasting rearrangement of the film. Its form lies over another that a wider search found at its site. Its form is of a sort that in HSE06 is almost never as stable as charge +1, except in Ga-rich films with no In.", "r²SCAN": 0.81, "HSE06": 0.81}]}, {"quantity": "the Ga 2p shift of a metal with a share of the trapped electrons at charge −1 (with two electrons trapped on metals), with the hole, in eV", "methods_and_checks": ["Plane-wave PAW DFT in VASP 6.6.1, with the potentials In_d, Ga_d_GW, Zn, O and H, at 450 eV, in a periodic amorphous cell of about 72 metal atoms, made self-consistent at the one k-point (¼, ¼, ¼). Each run begins with a rough one in PBEsol, which in a charged cell gives a BRMIX warning, as it starts from neutral atoms. Every run is a single point at a structure that r²SCAN relaxed in our DFT code, in a cell that a learned potential had quenched. A defect's structure is a minimum from a search about one site. It needn't be the lowest there, nor its charge the stable one. The cell has one defect for about 100 O, and a uniform background cancels any charge. Its O are matched to the perfect film's by the least movement, which also names any vacant site, and a distance from the defect is from the nearest of that site and its H. r²SCAN and LAK are meta-GGAs, and HSE06 is a screened hybrid. A shift is a core electron's binding energy, as XPS sees it, less its element's mean in the perfect cell. An initial-state shift has no hole, and is that of the depth of r²SCAN's 1s level, for the metals too. A shift with the hole comes from the cost in total energy of taking an electron from one atom's O 1s, In 3d, Ga 2p or Zn 2p shell and out of the cell, while the valence electrons relax, without spin, and the atoms and the other core electrons are held. That cost less the 1s level's depth is set against its mean over eight O, or two atoms of that metal, drawn at random from the perfect cell, and the difference is added to the initial-state shift. A defect's cell is aligned with the perfect one on the levels of the half of the atoms that lie furthest from the defect. The atoms described are any hydroxyl's O, the nearest metal to any H on metal and, where electrons are trapped, the nearby metal or pair of metals whose spheres gain most s electrons in r²SCAN. Beside an H, those must also match the metals that hold the electrons in our DFT code. If that leaves no O or no metal, the most changed one is added, which is that within 4 Å whose 1s level the defect moves most, up or down. In, Ga and Zn count as bonded to O within 2.65, 2.35 and 2.5 Å, and to H within 2.45, 2.2 and 2.25, and H to O within 1.3. An initial-state shift can have the wrong sign beside a defect: in our first 450 or so defects, r²SCAN's hole added 0.4 to 1.0 eV at a hydroxyl, and took 0.3 to 1.0 eV from a metal with trapped electrons, 0.2 ± 0.1 from a hydride's metal and 0.1 ± 0.2 from an O beside a vacancy. Beside a charged defect that was alone, with no free carriers, the shifts would be roughly 0.2 eV higher for each positive charge and lower for each negative one, which can be 100% of them, and that isn't added. The few drawn atoms leave the zero of the shifts with a hole unsure by about 0.04 eV, or 8% of a shift of 0.5 eV. In five defects' cells, a cutoff of 600 eV or four k-points moved r²SCAN's shifts by at most 0.01 eV, or 2% of their mean size. Between gases, such shifts were within about 5% of those of PySCF with all electrons, though each metal had only two or three gases. No larger cell was tried, and no second code has repeated a film. Against hydroxyls' measured O 1s shifts in eight crystalline hydroxides and oxyhydroxides, r²SCAN's were 14% (0.16 eV) off on average, mostly too small, which passes our bar of 25%. LAK's and HSE06's were 12% off. In amorphous InGaZnO₄, ZnGa₂O₄ and ZnAl₂O₄, seven separations of O 1s from a metal's line, less the same in that metal's own oxide, were 92% (0.23 eV) off in r²SCAN, which misses that bar, though the sources themselves scatter by 0.1 to 0.3 eV. The shifts of metal–metal bonds in GaSe and InSe had the right sign and were 33% too small, but are too few for a test. No shift at a vacancy or a hydride was checked."], "members": [{"member": "cell 1, site 146, Ga 38 (3 O)", "note": "Its form is shallow in r²SCAN, and may ionise in a larger cell. Its form lies over another that a wider search found at its site. Its form is of a sort that in HSE06 is almost never as stable as charge +1, except in Ga-rich films with no In.", "r²SCAN": -0.95, "LAK": -0.96, "HSE06": -1.07}, {"note": "Its form is of a sort that in HSE06 is almost never as stable as charge +1, except in Ga-rich films with no In."}, {"member": "cell 2, site 153, Ga 27 (3 O)", "note": "Its form lies over another that a wider search found at its site. Its form is of a sort that in HSE06 is almost never as stable as charge +1, except in Ga-rich films with no In.", "r²SCAN": -0.74, "LAK": -0.76, "HSE06": -0.82}, {"member": "cell 3, site 167, Ga 34 (4 O)", "note": "Its form is shallow in r²SCAN, and may ionise in a larger cell. Its form lies over another that a wider search found at its site. Its form is of a sort that in HSE06 is almost never as stable as charge +1, except in Ga-rich films with no In.", "r²SCAN": -0.67, "LAK": -0.68, "HSE06": -0.75}, {"member": "cell 4, site 79, Ga 26 (3 O)", "note": "Its form is shallow in r²SCAN, and may ionise in a larger cell. Its form leaves a lasting rearrangement of the film. Its form is of a sort that in HSE06 is almost never as stable as charge +1, except in Ga-rich films with no In.", "r²SCAN": -0.64, "HSE06": -0.67}, {"member": "cell 4, site 84, from a later search, Ga 34 (2 O and 1 H)", "note": "Its form lies over another that a wider search found at its site. Its form is of a sort that in HSE06 is almost never as stable as charge +1, except in Ga-rich films with no In.", "LAK": -0.31, "HSE06": -0.26}, {"note": "Its form is shallow in r²SCAN, and may ionise in a larger cell. Its form leaves a lasting rearrangement of the film. Its form is of a sort that in HSE06 is almost never as stable as charge +1, except in Ga-rich films with no In."}]}, {"quantity": "the Zn 2p shift of the nearest metal to an H on metal at charge +1, with the hole, in eV", "methods_and_checks": ["Plane-wave PAW DFT in VASP 6.6.1, with the potentials In_d, Ga_d_GW, Zn, O and H, at 450 eV, in a periodic amorphous cell of about 72 metal atoms, made self-consistent at the one k-point (¼, ¼, ¼). Each run begins with a rough one in PBEsol, which in a charged cell gives a BRMIX warning, as it starts from neutral atoms. Every run is a single point at a structure that r²SCAN relaxed in our DFT code, in a cell that a learned potential had quenched. A defect's structure is a minimum from a search about one site. It needn't be the lowest there, nor its charge the stable one. The cell has one defect for about 100 O, and a uniform background cancels any charge. Its O are matched to the perfect film's by the least movement, which also names any vacant site, and a distance from the defect is from the nearest of that site and its H. r²SCAN and LAK are meta-GGAs, and HSE06 is a screened hybrid. A shift is a core electron's binding energy, as XPS sees it, less its element's mean in the perfect cell. An initial-state shift has no hole, and is that of the depth of r²SCAN's 1s level, for the metals too. A shift with the hole comes from the cost in total energy of taking an electron from one atom's O 1s, In 3d, Ga 2p or Zn 2p shell and out of the cell, while the valence electrons relax, without spin, and the atoms and the other core electrons are held. That cost less the 1s level's depth is set against its mean over eight O, or two atoms of that metal, drawn at random from the perfect cell, and the difference is added to the initial-state shift. A defect's cell is aligned with the perfect one on the levels of the half of the atoms that lie furthest from the defect. The atoms described are any hydroxyl's O, the nearest metal to any H on metal and, where electrons are trapped, the nearby metal or pair of metals whose spheres gain most s electrons in r²SCAN. Beside an H, those must also match the metals that hold the electrons in our DFT code. If that leaves no O or no metal, the most changed one is added, which is that within 4 Å whose 1s level the defect moves most, up or down. In, Ga and Zn count as bonded to O within 2.65, 2.35 and 2.5 Å, and to H within 2.45, 2.2 and 2.25, and H to O within 1.3. An initial-state shift can have the wrong sign beside a defect: in our first 450 or so defects, r²SCAN's hole added 0.4 to 1.0 eV at a hydroxyl, and took 0.3 to 1.0 eV from a metal with trapped electrons, 0.2 ± 0.1 from a hydride's metal and 0.1 ± 0.2 from an O beside a vacancy. Beside a charged defect that was alone, with no free carriers, the shifts would be roughly 0.2 eV higher for each positive charge and lower for each negative one, which can be 100% of them, and that isn't added. The few drawn atoms leave the zero of the shifts with a hole unsure by about 0.04 eV, or 8% of a shift of 0.5 eV. In five defects' cells, a cutoff of 600 eV or four k-points moved r²SCAN's shifts by at most 0.01 eV, or 2% of their mean size. Between gases, such shifts were within about 5% of those of PySCF with all electrons, though each metal had only two or three gases. No larger cell was tried, and no second code has repeated a film. Against hydroxyls' measured O 1s shifts in eight crystalline hydroxides and oxyhydroxides, r²SCAN's were 14% (0.16 eV) off on average, mostly too small, which passes our bar of 25%. LAK's and HSE06's were 12% off. In amorphous InGaZnO₄, ZnGa₂O₄ and ZnAl₂O₄, seven separations of O 1s from a metal's line, less the same in that metal's own oxide, were 92% (0.23 eV) off in r²SCAN, which misses that bar, though the sources themselves scatter by 0.1 to 0.3 eV. The shifts of metal–metal bonds in GaSe and InSe had the right sign and were 33% too small, but are too few for a test. No shift at a vacancy or a hydride was checked."], "members": [{"note": "Its form leaves a lasting rearrangement of the film.", "r²SCAN": 0.28, "LAK": 0.29, "HSE06": 0.27}, {"member": "cell 3, site 167, Zn 65 (4 O and 1 H)", "r²SCAN": 0.54, "LAK": 0.54, "HSE06": 0.55}, {"r²SCAN": 0.44, "LAK": 0.47, "HSE06": 0.43}, {"member": "cell 4, site 79, Zn 61 (3 O and 1 H)", "note": "Its form leaves a lasting rearrangement of the film.", "r²SCAN": 0.08, "LAK": 0.07, "HSE06": 0.08}, {"member": "cell 6, site 80, Zn 48 (3 O and 1 H)", "r²SCAN": -0.11, "LAK": -0.11, "HSE06": -0.11}, {"member": "cell 7, site 137, Zn 54 (3 O and 1 H)", "note": "Its form leaves a lasting rearrangement of the film.", "r²SCAN": -0.08, "LAK": -0.09, "HSE06": -0.08}, {"member": "cell 8, site 125, Zn 68 (3 O and 1 H)", "r²SCAN": 0.87, "LAK": 0.88, "HSE06": 0.91}, {"member": "cell 8, site 156, Zn 67 (3 O and 1 H)"}]}, {"quantity": "the Zn 2p shift of a metal with a share of the trapped electrons at charge −1 (with two electrons trapped on metals), with the hole, in eV", "methods_and_checks": ["Plane-wave PAW DFT in VASP 6.6.1, with the potentials In_d, Ga_d_GW, Zn, O and H, at 450 eV, in a periodic amorphous cell of about 72 metal atoms, made self-consistent at the one k-point (¼, ¼, ¼). Each run begins with a rough one in PBEsol, which in a charged cell gives a BRMIX warning, as it starts from neutral atoms. Every run is a single point at a structure that r²SCAN relaxed in our DFT code, in a cell that a learned potential had quenched. A defect's structure is a minimum from a search about one site. It needn't be the lowest there, nor its charge the stable one. The cell has one defect for about 100 O, and a uniform background cancels any charge. Its O are matched to the perfect film's by the least movement, which also names any vacant site, and a distance from the defect is from the nearest of that site and its H. r²SCAN and LAK are meta-GGAs, and HSE06 is a screened hybrid. A shift is a core electron's binding energy, as XPS sees it, less its element's mean in the perfect cell. An initial-state shift has no hole, and is that of the depth of r²SCAN's 1s level, for the metals too. A shift with the hole comes from the cost in total energy of taking an electron from one atom's O 1s, In 3d, Ga 2p or Zn 2p shell and out of the cell, while the valence electrons relax, without spin, and the atoms and the other core electrons are held. That cost less the 1s level's depth is set against its mean over eight O, or two atoms of that metal, drawn at random from the perfect cell, and the difference is added to the initial-state shift. A defect's cell is aligned with the perfect one on the levels of the half of the atoms that lie furthest from the defect. The atoms described are any hydroxyl's O, the nearest metal to any H on metal and, where electrons are trapped, the nearby metal or pair of metals whose spheres gain most s electrons in r²SCAN. Beside an H, those must also match the metals that hold the electrons in our DFT code. If that leaves no O or no metal, the most changed one is added, which is that within 4 Å whose 1s level the defect moves most, up or down. In, Ga and Zn count as bonded to O within 2.65, 2.35 and 2.5 Å, and to H within 2.45, 2.2 and 2.25, and H to O within 1.3. An initial-state shift can have the wrong sign beside a defect: in our first 450 or so defects, r²SCAN's hole added 0.4 to 1.0 eV at a hydroxyl, and took 0.3 to 1.0 eV from a metal with trapped electrons, 0.2 ± 0.1 from a hydride's metal and 0.1 ± 0.2 from an O beside a vacancy. Beside a charged defect that was alone, with no free carriers, the shifts would be roughly 0.2 eV higher for each positive charge and lower for each negative one, which can be 100% of them, and that isn't added. The few drawn atoms leave the zero of the shifts with a hole unsure by about 0.04 eV, or 8% of a shift of 0.5 eV. In five defects' cells, a cutoff of 600 eV or four k-points moved r²SCAN's shifts by at most 0.01 eV, or 2% of their mean size. Between gases, such shifts were within about 5% of those of PySCF with all electrons, though each metal had only two or three gases. No larger cell was tried, and no second code has repeated a film. Against hydroxyls' measured O 1s shifts in eight crystalline hydroxides and oxyhydroxides, r²SCAN's were 14% (0.16 eV) off on average, mostly too small, which passes our bar of 25%. LAK's and HSE06's were 12% off. In amorphous InGaZnO₄, ZnGa₂O₄ and ZnAl₂O₄, seven separations of O 1s from a metal's line, less the same in that metal's own oxide, were 92% (0.23 eV) off in r²SCAN, which misses that bar, though the sources themselves scatter by 0.1 to 0.3 eV. The shifts of metal–metal bonds in GaSe and InSe had the right sign and were 33% too small, but are too few for a test. No shift at a vacancy or a hydride was checked."], "members": [{"note": "Its form is shallow in r²SCAN, and may ionise in a larger cell. Its form lies over another that a wider search found at its site. Its form is of a sort that in HSE06 is almost never as stable as charge +1, except in Ga-rich films with no In.", "r²SCAN": -0.12, "LAK": -0.1, "HSE06": -0.2}, {"note": "Its form is shallow in r²SCAN, and may ionise in a larger cell. Its form lies over another that a wider search found at its site. Its form is of a sort that in HSE06 is almost never as stable as charge +1, except in Ga-rich films with no In.", "r²SCAN": -0.31, "LAK": -0.34}, {"member": "cell 3, site 167, Zn 67 (3 O)", "note": "Its form is shallow in r²SCAN, and may ionise in a larger cell. Its form lies over another that a wider search found at its site. Its form is of a sort that in HSE06 is almost never as stable as charge +1, except in Ga-rich films with no In.", "r²SCAN": 0.12, "LAK": 0.1, "HSE06": 0.03}, {"member": "cell 3, site 167, from a later search, Zn 65 (3 O)", "note": "Its form is shallow in r²SCAN, and may ionise in a larger cell. Its form lies over another that a wider search found at its site. Its form is of a sort that in HSE06 is almost never as stable as charge +1, except in Ga-rich films with no In.", "r²SCAN": 0.03, "LAK": 0.0, "HSE06": -0.01}, {"note": "Its form is shallow in r²SCAN, and may ionise in a larger cell. Its form leaves a lasting rearrangement of the film. Its form is of a sort that in HSE06 is almost never as stable as charge +1, except in Ga-rich films with no In.", "r²SCAN": -0.02, "LAK": -0.03, "HSE06": -0.08}, {"member": "cell 5, site 112, Zn 59 (4 O)", "note": "Its form is shallow in r²SCAN, and may ionise in a larger cell. Its form leaves a lasting rearrangement of the film. Its form is of a sort that in HSE06 is almost never as stable as charge +1, except in Ga-rich films with no In.", "r²SCAN": -0.31}, {"member": "cell 5, site 145, Zn 51 (2 O)", "note": "Its form leaves a lasting rearrangement of the film. Its form is of a sort that in HSE06 is almost never as stable as charge +1, except in Ga-rich films with no In.", "r²SCAN": 0.42, "LAK": 0.35}, {"member": "cell 6, site 100, Zn 64 (3 O)", "note": "Its form is shallow in r²SCAN, and may ionise in a larger cell. Its form leaves a lasting rearrangement of the film. Its form lies over another that a wider search found at its site. Its form is of a sort that in HSE06 is almost never as stable as charge +1, except in Ga-rich films with no In.", "r²SCAN": -0.07, "LAK": -0.07, "HSE06": -0.11}, {"member": "cell 7, site 145, Zn 63 (3 O)", "note": "Its form is shallow in r²SCAN, and may ionise in a larger cell. Its form is of a sort that in HSE06 is almost never as stable as charge +1, except in Ga-rich films with no In.", "HSE06": 0.12}, {"note": "Its form is shallow in r²SCAN, and may ionise in a larger cell. Its form leaves a lasting rearrangement of the film. Its form is of a sort that in HSE06 is almost never as stable as charge +1, except in Ga-rich films with no In.", "r²SCAN": -1.06, "LAK": -1.23, "HSE06": -1.31}, {"member": "cell 8, site 125, Zn 63 (3 O)", "note": "Its form leaves a lasting rearrangement of the film. Its form is of a sort that in HSE06 is almost never as stable as charge +1, except in Ga-rich films with no In.", "r²SCAN": 0.54, "LAK": 0.51, "HSE06": 0.56}]}, {"quantity": "the Zn 2p shift of the nearest metal to an H on metal at charge −1 (with two electrons trapped on metals), with the hole, in eV", "methods_and_checks": ["Plane-wave PAW DFT in VASP 6.6.1, with the potentials In_d, Ga_d_GW, Zn, O and H, at 450 eV, in a periodic amorphous cell of about 72 metal atoms, made self-consistent at the one k-point (¼, ¼, ¼). Each run begins with a rough one in PBEsol, which in a charged cell gives a BRMIX warning, as it starts from neutral atoms. Every run is a single point at a structure that r²SCAN relaxed in our DFT code, in a cell that a learned potential had quenched. A defect's structure is a minimum from a search about one site. It needn't be the lowest there, nor its charge the stable one. The cell has one defect for about 100 O, and a uniform background cancels any charge. Its O are matched to the perfect film's by the least movement, which also names any vacant site, and a distance from the defect is from the nearest of that site and its H. r²SCAN and LAK are meta-GGAs, and HSE06 is a screened hybrid. A shift is a core electron's binding energy, as XPS sees it, less its element's mean in the perfect cell. An initial-state shift has no hole, and is that of the depth of r²SCAN's 1s level, for the metals too. A shift with the hole comes from the cost in total energy of taking an electron from one atom's O 1s, In 3d, Ga 2p or Zn 2p shell and out of the cell, while the valence electrons relax, without spin, and the atoms and the other core electrons are held. That cost less the 1s level's depth is set against its mean over eight O, or two atoms of that metal, drawn at random from the perfect cell, and the difference is added to the initial-state shift. A defect's cell is aligned with the perfect one on the levels of the half of the atoms that lie furthest from the defect. The atoms described are any hydroxyl's O, the nearest metal to any H on metal and, where electrons are trapped, the nearby metal or pair of metals whose spheres gain most s electrons in r²SCAN. Beside an H, those must also match the metals that hold the electrons in our DFT code. If that leaves no O or no metal, the most changed one is added, which is that within 4 Å whose 1s level the defect moves most, up or down. In, Ga and Zn count as bonded to O within 2.65, 2.35 and 2.5 Å, and to H within 2.45, 2.2 and 2.25, and H to O within 1.3. An initial-state shift can have the wrong sign beside a defect: in our first 450 or so defects, r²SCAN's hole added 0.4 to 1.0 eV at a hydroxyl, and took 0.3 to 1.0 eV from a metal with trapped electrons, 0.2 ± 0.1 from a hydride's metal and 0.1 ± 0.2 from an O beside a vacancy. Beside a charged defect that was alone, with no free carriers, the shifts would be roughly 0.2 eV higher for each positive charge and lower for each negative one, which can be 100% of them, and that isn't added. The few drawn atoms leave the zero of the shifts with a hole unsure by about 0.04 eV, or 8% of a shift of 0.5 eV. In five defects' cells, a cutoff of 600 eV or four k-points moved r²SCAN's shifts by at most 0.01 eV, or 2% of their mean size. Between gases, such shifts were within about 5% of those of PySCF with all electrons, though each metal had only two or three gases. No larger cell was tried, and no second code has repeated a film. Against hydroxyls' measured O 1s shifts in eight crystalline hydroxides and oxyhydroxides, r²SCAN's were 14% (0.16 eV) off on average, mostly too small, which passes our bar of 25%. LAK's and HSE06's were 12% off. In amorphous InGaZnO₄, ZnGa₂O₄ and ZnAl₂O₄, seven separations of O 1s from a metal's line, less the same in that metal's own oxide, were 92% (0.23 eV) off in r²SCAN, which misses that bar, though the sources themselves scatter by 0.1 to 0.3 eV. The shifts of metal–metal bonds in GaSe and InSe had the right sign and were 33% too small, but are too few for a test. No shift at a vacancy or a hydride was checked."], "members": [{"note": "Its form is of a sort that in HSE06 is almost never as stable as charge +1, except in Ga-rich films with no In."}, {"note": "Its form leaves a lasting rearrangement of the film. Its form is of a sort that in HSE06 is almost never as stable as charge +1, except in Ga-rich films with no In.", "r²SCAN": 0.67, "LAK": 0.67, "HSE06": 0.68}, {"member": "cell 3, site 167, Zn 65 (3 O and 1 H)", "note": "Its form is shallow in r²SCAN, and may ionise in a larger cell. Its form lies over another that a wider search found at its site. Its form is of a sort that in HSE06 is almost never as stable as charge +1, except in Ga-rich films with no In.", "LAK": 0.2, "HSE06": 0.19}, {"note": "Its form is shallow in r²SCAN, and may ionise in a larger cell. Its form leaves a lasting rearrangement of the film. Its form is of a sort that in HSE06 is almost never as stable as charge +1, except in Ga-rich films with no In.", "r²SCAN": 0.23, "HSE06": 0.2}, {"member": "cell 4, site 79, Zn 61 (3 O and 1 H)", "note": "Its form is shallow in r²SCAN, and may ionise in a larger cell. Its form leaves a lasting rearrangement of the film. Its form is of a sort that in HSE06 is almost never as stable as charge +1, except in Ga-rich films with no In.", "r²SCAN": 0.01, "LAK": 0.0, "HSE06": -0.03}, {"member": "cell 4, site 84, Zn 51 (3 O and 1 H)", "note": "Its form is shallow in r²SCAN, and may ionise in a larger cell. Its form lies over another that a wider search found at its site. Its form is of a sort that in HSE06 is almost never as stable as charge +1, except in Ga-rich films with no In."}, {"note": "Its form is shallow in r²SCAN, and may ionise in a larger cell. Its form leaves a lasting rearrangement of the film. Its form is of a sort that in HSE06 is almost never as stable as charge +1, except in Ga-rich films with no In.", "LAK": 0.12, "HSE06": 0.08}, {"member": "cell 8, site 125, Zn 68 (3 O and 1 H)", "note": "Its form leaves a lasting rearrangement of the film. Its form is of a sort that in HSE06 is almost never as stable as charge +1, except in Ga-rich films with no In.", "LAK": 0.39, "HSE06": 0.42}, {"member": "cell 8, site 156, Zn 67 (3 O and 1 H)", "note": "Its form leaves a lasting rearrangement of the film. Its form lies over another that a wider search found at its site. Its form is of a sort that in HSE06 is almost never as stable as charge +1, except in Ga-rich films with no In.", "r²SCAN": 0.08, "LAK": 0.03, "HSE06": 0.08}]}, {"quantity": "the In 3d shift of the nearest metal to an H on metal at charge −1 (with two electrons trapped on metals), with the hole, in eV", "methods_and_checks": ["Plane-wave PAW DFT in VASP 6.6.1, with the potentials In_d, Ga_d_GW, Zn, O and H, at 450 eV, in a periodic amorphous cell of about 72 metal atoms, made self-consistent at the one k-point (¼, ¼, ¼). Each run begins with a rough one in PBEsol, which in a charged cell gives a BRMIX warning, as it starts from neutral atoms. Every run is a single point at a structure that r²SCAN relaxed in our DFT code, in a cell that a learned potential had quenched. A defect's structure is a minimum from a search about one site. It needn't be the lowest there, nor its charge the stable one. The cell has one defect for about 100 O, and a uniform background cancels any charge. Its O are matched to the perfect film's by the least movement, which also names any vacant site, and a distance from the defect is from the nearest of that site and its H. r²SCAN and LAK are meta-GGAs, and HSE06 is a screened hybrid. A shift is a core electron's binding energy, as XPS sees it, less its element's mean in the perfect cell. An initial-state shift has no hole, and is that of the depth of r²SCAN's 1s level, for the metals too. A shift with the hole comes from the cost in total energy of taking an electron from one atom's O 1s, In 3d, Ga 2p or Zn 2p shell and out of the cell, while the valence electrons relax, without spin, and the atoms and the other core electrons are held. That cost less the 1s level's depth is set against its mean over eight O, or two atoms of that metal, drawn at random from the perfect cell, and the difference is added to the initial-state shift. A defect's cell is aligned with the perfect one on the levels of the half of the atoms that lie furthest from the defect. The atoms described are any hydroxyl's O, the nearest metal to any H on metal and, where electrons are trapped, the nearby metal or pair of metals whose spheres gain most s electrons in r²SCAN. Beside an H, those must also match the metals that hold the electrons in our DFT code. If that leaves no O or no metal, the most changed one is added, which is that within 4 Å whose 1s level the defect moves most, up or down. In, Ga and Zn count as bonded to O within 2.65, 2.35 and 2.5 Å, and to H within 2.45, 2.2 and 2.25, and H to O within 1.3. An initial-state shift can have the wrong sign beside a defect: in our first 450 or so defects, r²SCAN's hole added 0.4 to 1.0 eV at a hydroxyl, and took 0.3 to 1.0 eV from a metal with trapped electrons, 0.2 ± 0.1 from a hydride's metal and 0.1 ± 0.2 from an O beside a vacancy. Beside a charged defect that was alone, with no free carriers, the shifts would be roughly 0.2 eV higher for each positive charge and lower for each negative one, which can be 100% of them, and that isn't added. The few drawn atoms leave the zero of the shifts with a hole unsure by about 0.04 eV, or 8% of a shift of 0.5 eV. In five defects' cells, a cutoff of 600 eV or four k-points moved r²SCAN's shifts by at most 0.01 eV, or 2% of their mean size. Between gases, such shifts were within about 5% of those of PySCF with all electrons, though each metal had only two or three gases. No larger cell was tried, and no second code has repeated a film. Against hydroxyls' measured O 1s shifts in eight crystalline hydroxides and oxyhydroxides, r²SCAN's were 14% (0.16 eV) off on average, mostly too small, which passes our bar of 25%. LAK's and HSE06's were 12% off. In amorphous InGaZnO₄, ZnGa₂O₄ and ZnAl₂O₄, seven separations of O 1s from a metal's line, less the same in that metal's own oxide, were 92% (0.23 eV) off in r²SCAN, which misses that bar, though the sources themselves scatter by 0.1 to 0.3 eV. The shifts of metal–metal bonds in GaSe and InSe had the right sign and were 33% too small, but are too few for a test. No shift at a vacancy or a hydride was checked."], "members": [{"member": "cell 3, site 101, In 19 (4 O and 1 H)", "note": "Its form is shallow in r²SCAN, and may ionise in a larger cell. Its form is of a sort that in HSE06 is almost never as stable as charge +1, except in Ga-rich films with no In.", "r²SCAN": -0.04, "LAK": -0.05, "HSE06": -0.05}, {"member": "cell 6, site 80, In 11 (4 O and 1 H)", "note": "Its form leaves a lasting rearrangement of the film. Its form is of a sort that in HSE06 is almost never as stable as charge +1, except in Ga-rich films with no In.", "r²SCAN": 0.06, "LAK": 0.04, "HSE06": 0.06}], "agreement": {"margin": 0.05, "all methods": {"on_each_member's_sign": {"agree": 0, "disagree": 0, "too_close_to_tell": 2}, "on_each_pair's_order": {"agree": 1, "disagree": 0}}, "LAK against r²SCAN": {"on_each_member's_sign": {"agree": 0, "disagree": 0, "too_close_to_tell": 2}, "on_each_pair's_order": {"agree": 1, "disagree": 0}, "mean_difference": -0.015, "mean_absolute_difference_as_percent_of_the_mean_size": null, "mean_absolute_difference_in_changes_between_members_as_percent_of_their_mean_size": 10.0}, "HSE06 against r²SCAN": {"on_each_member's_sign": {"agree": 1, "disagree": 0, "too_close_to_tell": 1}, "on_each_pair's_order": {"agree": 1, "disagree": 0}, "mean_difference": -0.005, "mean_absolute_difference_as_percent_of_the_mean_size": null, "mean_absolute_difference_in_changes_between_members_as_percent_of_their_mean_size": 10.0}}}, {"quantity": "the In 3d shift of the nearest metal to an H on metal at charge +1, with the hole, in eV", "methods_and_checks": ["Plane-wave PAW DFT in VASP 6.6.1, with the potentials In_d, Ga_d_GW, Zn, O and H, at 450 eV, in a periodic amorphous cell of about 72 metal atoms, made self-consistent at the one k-point (¼, ¼, ¼). Each run begins with a rough one in PBEsol, which in a charged cell gives a BRMIX warning, as it starts from neutral atoms. Every run is a single point at a structure that r²SCAN relaxed in our DFT code, in a cell that a learned potential had quenched. A defect's structure is a minimum from a search about one site. It needn't be the lowest there, nor its charge the stable one. The cell has one defect for about 100 O, and a uniform background cancels any charge. Its O are matched to the perfect film's by the least movement, which also names any vacant site, and a distance from the defect is from the nearest of that site and its H. r²SCAN and LAK are meta-GGAs, and HSE06 is a screened hybrid. A shift is a core electron's binding energy, as XPS sees it, less its element's mean in the perfect cell. An initial-state shift has no hole, and is that of the depth of r²SCAN's 1s level, for the metals too. A shift with the hole comes from the cost in total energy of taking an electron from one atom's O 1s, In 3d, Ga 2p or Zn 2p shell and out of the cell, while the valence electrons relax, without spin, and the atoms and the other core electrons are held. That cost less the 1s level's depth is set against its mean over eight O, or two atoms of that metal, drawn at random from the perfect cell, and the difference is added to the initial-state shift. A defect's cell is aligned with the perfect one on the levels of the half of the atoms that lie furthest from the defect. The atoms described are any hydroxyl's O, the nearest metal to any H on metal and, where electrons are trapped, the nearby metal or pair of metals whose spheres gain most s electrons in r²SCAN. Beside an H, those must also match the metals that hold the electrons in our DFT code. If that leaves no O or no metal, the most changed one is added, which is that within 4 Å whose 1s level the defect moves most, up or down. In, Ga and Zn count as bonded to O within 2.65, 2.35 and 2.5 Å, and to H within 2.45, 2.2 and 2.25, and H to O within 1.3. An initial-state shift can have the wrong sign beside a defect: in our first 450 or so defects, r²SCAN's hole added 0.4 to 1.0 eV at a hydroxyl, and took 0.3 to 1.0 eV from a metal with trapped electrons, 0.2 ± 0.1 from a hydride's metal and 0.1 ± 0.2 from an O beside a vacancy. Beside a charged defect that was alone, with no free carriers, the shifts would be roughly 0.2 eV higher for each positive charge and lower for each negative one, which can be 100% of them, and that isn't added. The few drawn atoms leave the zero of the shifts with a hole unsure by about 0.04 eV, or 8% of a shift of 0.5 eV. In five defects' cells, a cutoff of 600 eV or four k-points moved r²SCAN's shifts by at most 0.01 eV, or 2% of their mean size. Between gases, such shifts were within about 5% of those of PySCF with all electrons, though each metal had only two or three gases. No larger cell was tried, and no second code has repeated a film. Against hydroxyls' measured O 1s shifts in eight crystalline hydroxides and oxyhydroxides, r²SCAN's were 14% (0.16 eV) off on average, mostly too small, which passes our bar of 25%. LAK's and HSE06's were 12% off. In amorphous InGaZnO₄, ZnGa₂O₄ and ZnAl₂O₄, seven separations of O 1s from a metal's line, less the same in that metal's own oxide, were 92% (0.23 eV) off in r²SCAN, which misses that bar, though the sources themselves scatter by 0.1 to 0.3 eV. The shifts of metal–metal bonds in GaSe and InSe had the right sign and were 33% too small, but are too few for a test. No shift at a vacancy or a hydride was checked."], "members": [{"r²SCAN": 0.42, "LAK": 0.44, "HSE06": 0.42}, {"member": "cell 7, site 145, In 6 (4 O and 1 H)", "note": "Its form leaves a lasting rearrangement of the film.", "r²SCAN": 0.03, "LAK": -0.01, "HSE06": 0.01}], "agreement": {"margin": 0.05, "all methods": {"on_each_member's_sign": {"agree": 1, "disagree": 0, "too_close_to_tell": 1}, "on_each_pair's_order": {"agree": 1, "disagree": 0}}, "LAK against r²SCAN": {"on_each_member's_sign": {"agree": 1, "disagree": 0, "too_close_to_tell": 1}, "on_each_pair's_order": {"agree": 1, "disagree": 0}, "mean_difference": -0.01, "mean_absolute_difference_as_percent_of_the_mean_size": 13.3, "mean_absolute_difference_in_changes_between_members_as_percent_of_their_mean_size": 15.4}, "HSE06 against r²SCAN": {"on_each_member's_sign": {"agree": 1, "disagree": 0, "too_close_to_tell": 1}, "on_each_pair's_order": {"agree": 1, "disagree": 0}, "mean_difference": -0.01, "mean_absolute_difference_as_percent_of_the_mean_size": 4.4, "mean_absolute_difference_in_changes_between_members_as_percent_of_their_mean_size": 5.1}}}]}